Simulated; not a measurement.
{"material": "Al in Rh at 500 K", "family": "solutes at the grain boundaries of liners, plugs and other chip metals", "design": {"metal": "Rh", "solute": "Al", "kelvin": 500}, "subject": "A solute's segregation to high-angle grain boundaries of a metal", "method": "The DFT code: r²SCAN with PAW at 420 eV and Gaussian smearing of 0.2 eV, extrapolated to none, with spin where the host is Co, and a starting spin on solutes that may keep one. One solute lies in a crystal of 96 to 128 atoms, or at one of three high-angle boundaries in a periodic bicrystal of 80 to 112. The learned potential PET-OMat (or PET-MAD, for Ti, and for O and F in Co, Mo and W) picks up to four sites at each, and DFT relaxes them. The boundaries' widths, the harmonic vibrations and the thermal expansion come from such a potential. White and Coghlan's isotherm combines the sites. Each energy is corrected, from DFT's stress, for the strain that the cell would release if the grain could swell or the boundary widen. The boundary's stiffness is the potential's.", "check_against_measurements": {"summary": "No usable free energy of one solute was found measured in any of these metals, so the checks are on others. On fourteen pairs in Cu, Ni, Al, Pt and Nb, the change between two solutes was 0.28 eV off, against 0.46 for predicting no change, and on ten in Fe it was 0.55 against 0.35, mostly since P and S were 1.1 and 0.7 eV too strong, with nearly every large change in the right direction. The measured values were about 0.6 of ours, so the error grows with the strength. Four pairs in hcp metals were checked, which is too few for a verdict. Ca and Y in Mg (−0.37 and −0.25 eV) were near the −0.32 and −0.27 that we derived from single boundaries' profiles (Mouhib 2024, whose own value from the peak is about −0.16, and Robson 2016). Co and Cr in Zr were too strong by 1.2 and 0.5 eV, against tracer diffusion's −0.07 and 0 (Corvalán Moya 2007), and the cause is unchecked. In an as-grown Ru film, which needn't be at equilibrium, one impurity that segregates in our calculation wasn't enriched at the boundaries (Wang and co-workers). Nothing checks the deepest site or the added volume, and the clean boundaries' energies, which the reports print, failed a check against hot metals, by threefold in W and Mo.", "properties": {"free energy of segregation to the boundaries": {"bar": "unchecked", "least_change_taken_as_resolved": "0.7 eV"}}, "failed": {"a clean boundary's energy": "an error in a change of 0.60 in the logarithm, against a bar of 0.30 and 0.50 for predicting no change"}}, "limits": "Three ordered boundaries stand for a polycrystal's. The sites fill independently, so solutes neither attract nor repel one another, beyond their own images 5 to 10 Å away. Whether the solute would dissolve or precipitate isn't tested. A site is set aside if the boundary rebuilds around it and stays so without the solute. In the small cell one grain can slide about 1 Å towards a solute. Such sites are kept, and their number is rough. A solute with no preference comes out near −0.05 eV, since the sites that are counted can make several monolayers. The boundaries in Ti, hcp Co and Au include twins or other boundaries of low energy, since some that are more general rebuild in the potential. r²SCAN in the DFT code gives hcp Co a fault of −75 mJ/m², against a measured 27 (Korner 1983), and magnetises Pd, which is held nonmagnetic here. The causes are unchecked. A solute with spin starts from one state in each cell, and no lower one is sought. In test cells of non-magnetic metals, of which only Cu's had a grain boundary, other starts lowered none by more than 0.13 eV, except Co in Au (0.7 eV). At the twist boundaries of Ti and hcp Co, the k-mesh lacks some of the cell's symmetry along its long axis, which the DFT code may warn of. The effect wasn't measured.", "values": [{"property": "volume that one dissolved atom adds", "value": -0.23, "unit": "Å³"}, {"property": "free energy of segregation to the boundaries", "value": -0.18, "unit": "eV"}, {"property": "segregation energy at the deepest site that was calculated", "value": -0.358, "unit": "eV"}], "free_energy_of_segregation_eV_by_kelvin": {"400": -0.185, "500": -0.18, "600": -0.176, "700": -0.173, "800": -0.17, "900": -0.169}, "report": "Rh is fcc here, with a = 3.800 Å and a bulk modulus of 282 GPa.\nIn the grain, Al (in place of one Rh, 12 neighbours at 2.68 Å and the next at 3.79) changes the volume by -0.23 Å³, or -2% of one Rh atom's. The learned potential PET-OMat relaxed that cell, and r²SCAN's forces on it were too small to ask for a further step.\nThe energy to move one Al from the grain to each site, without vibrations, so that a negative one attracts it. The learned potential PET-OMat picked and first relaxed these sites, and r²SCAN in the DFT code relaxed them further wherever its forces asked for that. A site's number names a place in that clean boundary, and is the same for every solute in this metal. Its count can take in other sites that are nearly alike.\n  Σ5(210) tilt, clean 1.48 J/m² at 0 K:\n    -0.36 eV, counted as 6.2 sites/nm² (in place of one Rh, 0.1 Å from site 1, with like sites only 2.37 Å apart, 10 neighbours at 2.36–2.86 Å and the next at 3.61)\n    -0.27 eV, counted as 6.2 sites/nm² (in place of one Rh, 0.1 Å from site 1, with like sites only 2.37 Å apart, 10 neighbours at 2.36–2.86 Å and the next at 3.58)\n    -0.18 eV, counted as 6.2 sites/nm² (in place of one Rh, 0.0 Å from site 4, 12 neighbours at 2.54–2.83 Å and the next at 3.68)\n    +0.17 eV, counted as 6.2 sites/nm² (interstitial, 11 neighbours at 2.32–3.15 Å and the next at 3.75)\n  Σ9(221) tilt, clean 1.19 J/m² at 0 K:\n    +0.05 eV, counted as 9.2 sites/nm² (in place of one Rh, 0.0 Å from site 1, with like sites only 2.69 Å apart, 10 neighbours at 2.47–2.69 Å and the next at 3.69)\n    +0.05 eV, counted as 9.2 sites/nm² (in place of one Rh, 0.0 Å from site 4, with like sites only 2.69 Å apart, 11 neighbours at 2.62–2.71 Å and the next at 3.70)\n    +0.06 eV, counted as 9.2 sites/nm² (in place of one Rh, 0.0 Å from site 2, with like sites only 2.69 Å apart, 10 neighbours at 2.48–2.78 Å and the next at 3.30)\n  Σ5(100) twist, clean 1.22 J/m² at 0 K:\n    -0.15 eV, counted as 22.2 sites/nm² (in place of one Rh, 0.1 Å from site 1, with like sites only 2.46 Å apart, 10 neighbours at 2.44–2.74 Å and the next at 3.50)\n    -0.11 eV, counted as 22.2 sites/nm² (in place of one Rh, 0.0 Å from site 3, with like sites only 2.67 Å apart, 12 neighbours at 2.61–2.77 Å and the next at 3.73)\n    +0.01 eV, counted as 5.5 sites/nm² (in place of one Rh, 0.0 Å from site 2, 12 neighbours at 2.74–2.77 Å and the next at 3.77)\nTo the three boundaries together, at 500 K and a quarter of a monolayer, the free energy of segregation is -0.18 eV. It would be -0.21 without the vibrations and thermal expansion, which are the learned potential's, on the structures that it relaxed.", "cells": [{"cell": "clean grain", "k_mesh": [6, 6, 6], "energy_eV": -692849.3279165209, "stress_GPa": [[-0.2297, 0.0, -0.0], [0.0, -0.2297, 0.0], [-0.0, 0.0, -0.2297]], "total_site_moment_bohr_magnetons": 0.0, "start_made_by": "the ideal lattice", "start_angstrom": {"symbols": ["Rh", "Rh", "Rh", "Rh", "Rh", "Rh", "Rh", "Rh", "Rh", "Rh", "Rh", "Rh", "Rh", "Rh", "Rh", "Rh", "Rh", "Rh", "Rh", "Rh", "Rh", "Rh", "Rh", "Rh", "Rh", "Rh", "Rh", "Rh", "Rh", "Rh", "Rh", "Rh", "Rh", "Rh", "Rh", "Rh", "Rh", "Rh", "Rh", "Rh", "Rh", "Rh", "Rh", "Rh", "Rh", "Rh", "Rh", "Rh", "Rh", "Rh", "Rh", "Rh", "Rh", "Rh", "Rh", "Rh", "Rh", "Rh", "Rh", "Rh", "Rh", "Rh", "Rh", "Rh", "Rh", "Rh", "Rh", "Rh", "Rh", "Rh", "Rh", "Rh", "Rh", "Rh", "Rh", "Rh", "Rh", "Rh", "Rh", "Rh", "Rh", "Rh", "Rh", "Rh", "Rh", "Rh", "Rh", "Rh", "Rh", "Rh", "Rh", "Rh", "Rh", "Rh", "Rh", "Rh", "Rh", "Rh", "Rh", "Rh", "Rh", "Rh", "Rh", "Rh", "Rh", "Rh", "Rh", "Rh"], "cell": [[11.3991, 0.0, 0.0], [0.0, 11.3991, 0.0], [0.0, 0.0, 11.3991]], "positions": [[0.0, 0.0, 0.0], [0.0, 1.89985, 1.89985], [1.89985, 0.0, 1.89985], [1.89985, 1.89985, 0.0], [0.0, 0.0, 3.7997], [0.0, 1.89985, 5.69955], [1.89985, 0.0, 5.69955], [1.89985, 1.89985, 3.7997], [0.0, 0.0, 7.5994], [0.0, 1.89985, 9.49925], [1.89985, 0.0, 9.49925], [1.89985, 1.89985, 7.5994], [0.0, 3.7997, 0.0], [0.0, 5.69955, 1.89985], [1.89985, 3.7997, 1.89985], [1.89985, 5.69955, 0.0], [0.0, 3.7997, 3.7997], [0.0, 5.69955, 5.69955], [1.89985, 3.7997, 5.69955], [1.89985, 5.69955, 3.7997], [0.0, 3.7997, 7.5994], [0.0, 5.69955, 9.49925], [1.89985, 3.7997, 9.49925], [1.89985, 5.69955, 7.5994], [0.0, 7.5994, 0.0], [0.0, 9.49925, 1.89985], [1.89985, 7.5994, 1.89985], [1.89985, 9.49925, 0.0], [0.0, 7.5994, 3.7997], [0.0, 9.49925, 5.69955], [1.89985, 7.5994, 5.69955], [1.89985, 9.49925, 3.7997], [0.0, 7.5994, 7.5994], [0.0, 9.49925, 9.49925], [1.89985, 7.5994, 9.49925], [1.89985, 9.49925, 7.5994], [3.7997, 0.0, 0.0], [3.7997, 1.89985, 1.89985], [5.69955, 0.0, 1.89985], [5.69955, 1.89985, 0.0], [3.7997, 0.0, 3.7997], [3.7997, 1.89985, 5.69955], [5.69955, 0.0, 5.69955], [5.69955, 1.89985, 3.7997], [3.7997, 0.0, 7.5994], [3.7997, 1.89985, 9.49925], [5.69955, 0.0, 9.49925], [5.69955, 1.89985, 7.5994], [3.7997, 3.7997, 0.0], [3.7997, 5.69955, 1.89985], [5.69955, 3.7997, 1.89985], [5.69955, 5.69955, 0.0], [3.7997, 3.7997, 3.7997], [3.7997, 5.69955, 5.69955], [5.69955, 3.7997, 5.69955], [5.69955, 5.69955, 3.7997], [3.7997, 3.7997, 7.5994], [3.7997, 5.69955, 9.49925], [5.69955, 3.7997, 9.49925], [5.69955, 5.69955, 7.5994], [3.7997, 7.5994, 0.0], [3.7997, 9.49925, 1.89985], [5.69955, 7.5994, 1.89985], [5.69955, 9.49925, 0.0], [3.7997, 7.5994, 3.7997], [3.7997, 9.49925, 5.69955], [5.69955, 7.5994, 5.69955], [5.69955, 9.49925, 3.7997], [3.7997, 7.5994, 7.5994], [3.7997, 9.49925, 9.49925], [5.69955, 7.5994, 9.49925], [5.69955, 9.49925, 7.5994], [7.5994, 0.0, 0.0], [7.5994, 1.89985, 1.89985], [9.49925, 0.0, 1.89985], [9.49925, 1.89985, 0.0], [7.5994, 0.0, 3.7997], [7.5994, 1.89985, 5.69955], [9.49925, 0.0, 5.69955], [9.49925, 1.89985, 3.7997], [7.5994, 0.0, 7.5994], [7.5994, 1.89985, 9.49925], [9.49925, 0.0, 9.49925], [9.49925, 1.89985, 7.5994], [7.5994, 3.7997, 0.0], [7.5994, 5.69955, 1.89985], [9.49925, 3.7997, 1.89985], [9.49925, 5.69955, 0.0], [7.5994, 3.7997, 3.7997], [7.5994, 5.69955, 5.69955], [9.49925, 3.7997, 5.69955], [9.49925, 5.69955, 3.7997], [7.5994, 3.7997, 7.5994], [7.5994, 5.69955, 9.49925], [9.49925, 3.7997, 9.49925], [9.49925, 5.69955, 7.5994], [7.5994, 7.5994, 0.0], [7.5994, 9.49925, 1.89985], [9.49925, 7.5994, 1.89985], [9.49925, 9.49925, 0.0], [7.5994, 7.5994, 3.7997], [7.5994, 9.49925, 5.69955], [9.49925, 7.5994, 5.69955], [9.49925, 9.49925, 3.7997], [7.5994, 7.5994, 7.5994], [7.5994, 9.49925, 9.49925], [9.49925, 7.5994, 9.49925], [9.49925, 9.49925, 7.5994]]}, "relaxed_by_dft_angstrom": {"symbols": ["Rh", "Rh", "Rh", "Rh", "Rh", "Rh", "Rh", "Rh", "Rh", "Rh", "Rh", "Rh", "Rh", "Rh", "Rh", "Rh", "Rh", "Rh", "Rh", "Rh", "Rh", "Rh", "Rh", "Rh", "Rh", "Rh", "Rh", "Rh", "Rh", "Rh", "Rh", "Rh", "Rh", "Rh", "Rh", "Rh", "Rh", "Rh", "Rh", "Rh", "Rh", "Rh", "Rh", "Rh", "Rh", "Rh", "Rh", "Rh", "Rh", "Rh", "Rh", "Rh", "Rh", "Rh", "Rh", "Rh", "Rh", "Rh", "Rh", "Rh", "Rh", "Rh", "Rh", "Rh", "Rh", "Rh", "Rh", "Rh", "Rh", "Rh", "Rh", "Rh", "Rh", "Rh", "Rh", "Rh", "Rh", "Rh", "Rh", "Rh", "Rh", "Rh", "Rh", "Rh", "Rh", "Rh", "Rh", "Rh", "Rh", "Rh", "Rh", "Rh", "Rh", "Rh", "Rh", "Rh", "Rh", "Rh", "Rh", "Rh", "Rh", "Rh", "Rh", "Rh", "Rh", "Rh", "Rh", "Rh"], "cell": [[11.3991, 0.0, 0.0], [0.0, 11.3991, 0.0], [0.0, 0.0, 11.3991]], "positions": [[-0.0, -0.0, -0.0], [-0.0, 1.89985, 1.89985], [1.89985, -0.0, 1.89985], [1.89985, 1.89985, -0.0], [-0.0, -0.0, 3.7997], [-0.0, 1.89985, 5.69955], [1.89985, -0.0, 5.69955], [1.89985, 1.89985, 3.7997], [-0.0, -0.0, 7.5994], [-0.0, 1.89985, 9.49925], [1.89985, -0.0, 9.49925], [1.89985, 1.89985, 7.5994], [-0.0, 3.7997, -0.0], [-0.0, 5.69955, 1.89985], [1.89985, 3.7997, 1.89985], [1.89985, 5.69955, -0.0], [-0.0, 3.7997, 3.7997], [-0.0, 5.69955, 5.69955], [1.89985, 3.7997, 5.69955], [1.89985, 5.69955, 3.7997], [-0.0, 3.7997, 7.5994], [-0.0, 5.69955, 9.49925], [1.89985, 3.7997, 9.49925], [1.89985, 5.69955, 7.5994], [-0.0, 7.5994, -0.0], [-0.0, 9.49925, 1.89985], [1.89985, 7.5994, 1.89985], [1.89985, 9.49925, -0.0], [-0.0, 7.5994, 3.7997], [-0.0, 9.49925, 5.69955], [1.89985, 7.5994, 5.69955], [1.89985, 9.49925, 3.7997], [-0.0, 7.5994, 7.5994], [-0.0, 9.49925, 9.49925], [1.89985, 7.5994, 9.49925], [1.89985, 9.49925, 7.5994], [3.7997, -0.0, -0.0], [3.7997, 1.89985, 1.89985], [5.69955, -0.0, 1.89985], [5.69955, 1.89985, -0.0], [3.7997, -0.0, 3.7997], [3.7997, 1.89985, 5.69955], [5.69955, -0.0, 5.69955], [5.69955, 1.89985, 3.7997], [3.7997, -0.0, 7.5994], [3.7997, 1.89985, 9.49925], [5.69955, -0.0, 9.49925], [5.69955, 1.89985, 7.5994], [3.7997, 3.7997, -0.0], [3.7997, 5.69955, 1.89985], [5.69955, 3.7997, 1.89985], [5.69955, 5.69955, -0.0], [3.7997, 3.7997, 3.7997], [3.7997, 5.69955, 5.69955], [5.69955, 3.7997, 5.69955], [5.69955, 5.69955, 3.7997], [3.7997, 3.7997, 7.5994], [3.7997, 5.69955, 9.49925], [5.69955, 3.7997, 9.49925], [5.69955, 5.69955, 7.5994], [3.7997, 7.5994, -0.0], [3.7997, 9.49925, 1.89985], [5.69955, 7.5994, 1.89985], [5.69955, 9.49925, -0.0], [3.7997, 7.5994, 3.7997], [3.7997, 9.49925, 5.69955], [5.69955, 7.5994, 5.69955], [5.69955, 9.49925, 3.7997], [3.7997, 7.5994, 7.5994], [3.7997, 9.49925, 9.49925], [5.69955, 7.5994, 9.49925], [5.69955, 9.49925, 7.5994], [7.5994, -0.0, -0.0], [7.5994, 1.89985, 1.89985], [9.49925, -0.0, 1.89985], [9.49925, 1.89985, -0.0], [7.5994, -0.0, 3.7997], [7.5994, 1.89985, 5.69955], [9.49925, -0.0, 5.69955], [9.49925, 1.89985, 3.7997], [7.5994, -0.0, 7.5994], [7.5994, 1.89985, 9.49925], [9.49925, -0.0, 9.49925], [9.49925, 1.89985, 7.5994], [7.5994, 3.7997, -0.0], [7.5994, 5.69955, 1.89985], [9.49925, 3.7997, 1.89985], [9.49925, 5.69955, -0.0], [7.5994, 3.7997, 3.7997], [7.5994, 5.69955, 5.69955], [9.49925, 3.7997, 5.69955], [9.49925, 5.69955, 3.7997], [7.5994, 3.7997, 7.5994], [7.5994, 5.69955, 9.49925], [9.49925, 3.7997, 9.49925], [9.49925, 5.69955, 7.5994], [7.5994, 7.5994, -0.0], [7.5994, 9.49925, 1.89985], [9.49925, 7.5994, 1.89985], [9.49925, 9.49925, -0.0], [7.5994, 7.5994, 3.7997], [7.5994, 9.49925, 5.69955], [9.49925, 7.5994, 5.69955], [9.49925, 9.49925, 3.7997], [7.5994, 7.5994, 7.5994], [7.5994, 9.49925, 9.49925], [9.49925, 7.5994, 9.49925], [9.49925, 9.49925, 7.5994]]}}, {"cell": "grain with one Al", "site": "in place of one Rh, 12 neighbours at 2.68 Å and the next at 3.79", "energy_from_the_grain_eV": 0.0, "k_mesh": [6, 6, 6], "energy_eV": -686976.4741719066, "stress_GPa": [[-0.1859, 0.0, -0.0], [0.0, -0.1859, -0.0], [-0.0, -0.0, -0.1859]], "total_site_moment_bohr_magnetons": 0.0, "start_made_by": "relaxation in the learned potential PET-OMat", "start_angstrom": {"symbols": ["Al", "Rh", "Rh", "Rh", "Rh", "Rh", "Rh", "Rh", "Rh", "Rh", "Rh", "Rh", "Rh", "Rh", "Rh", "Rh", "Rh", "Rh", "Rh", "Rh", "Rh", "Rh", "Rh", "Rh", "Rh", "Rh", "Rh", "Rh", "Rh", "Rh", "Rh", "Rh", "Rh", "Rh", "Rh", "Rh", "Rh", "Rh", "Rh", "Rh", "Rh", "Rh", "Rh", "Rh", "Rh", "Rh", "Rh", "Rh", "Rh", "Rh", "Rh", "Rh", "Rh", "Rh", "Rh", "Rh", "Rh", "Rh", "Rh", "Rh", "Rh", "Rh", "Rh", "Rh", "Rh", "Rh", "Rh", "Rh", "Rh", "Rh", "Rh", "Rh", "Rh", "Rh", "Rh", "Rh", "Rh", "Rh", "Rh", "Rh", "Rh", "Rh", "Rh", "Rh", "Rh", "Rh", "Rh", "Rh", "Rh", "Rh", "Rh", "Rh", "Rh", "Rh", "Rh", "Rh", "Rh", "Rh", "Rh", "Rh", "Rh", "Rh", "Rh", "Rh", "Rh", "Rh", "Rh", "Rh"], "cell": [[11.3991, 0.0, 0.0], [0.0, 11.3991, 0.0], [0.0, 0.0, 11.3991]], "positions": [[0.001142, 0.002503, 0.005775], [0.001142, 1.897546, 1.900818], [1.896184, 0.002503, 1.900818], [1.896184, 1.897546, 0.005775], [0.001142, 0.002503, 3.798891], [0.001142, 1.902405, 5.705325], [1.901044, 0.002503, 5.705325], [1.901077, 1.902438, 3.803673], [0.001142, 0.002503, 7.61176], [0.001142, 1.897546, 9.509833], [1.896184, 0.002503, 9.509833], [1.901077, 1.902438, 7.606977], [0.001142, 3.795619, 0.005775], [0.001142, 5.702053, 1.905677], [1.901077, 3.800401, 1.90571], [1.901044, 5.702053, 0.005775], [0.001142, 3.808802, 3.812073], [0.001142, 5.702053, 5.705325], [1.904208, 3.80286, 5.705325], [1.904208, 5.702053, 3.806132], [0.001142, 3.808802, 7.598577], [0.001142, 5.702053, 9.504973], [1.901077, 3.800401, 9.50494], [1.904208, 5.702053, 7.604518], [0.001142, 7.608488, 0.005775], [0.001142, 9.506561, 1.900818], [1.901077, 7.603706, 1.90571], [1.896184, 9.506561, 0.005775], [0.001142, 7.595305, 3.812073], [0.001142, 9.501701, 5.705325], [1.904208, 7.601246, 5.705325], [1.901077, 9.501668, 3.803673], [0.001142, 7.595305, 7.598577], [0.001142, 9.506561, 9.509833], [1.901077, 7.603706, 9.50494], [1.901077, 9.501668, 7.606977], [3.794257, 0.002503, 0.005775], [3.799039, 1.902438, 1.90571], [5.700692, 0.002503, 1.905677], [5.700692, 1.902405, 0.005775], [3.80744, 0.002503, 3.812073], [3.801499, 1.90557, 5.705325], [5.700692, 0.002503, 5.705325], [5.700692, 1.90557, 3.806132], [3.80744, 0.002503, 7.598577], [3.799039, 1.902438, 9.50494], [5.700692, 0.002503, 9.504973], [5.700692, 1.90557, 7.604518], [3.80744, 3.808802, 0.005775], [3.801499, 5.702053, 1.908841], [5.700692, 3.80286, 1.908841], [5.700692, 5.702053, 0.005775], [3.799603, 3.800964, 3.804236], [3.802637, 5.702053, 5.705325], [5.700692, 3.803999, 5.705325], [5.700692, 5.702053, 3.807271], [3.799603, 3.800964, 7.606414], [3.801499, 5.702053, 9.501809], [5.700692, 3.80286, 9.501809], [5.700692, 5.702053, 7.603379], [3.80744, 7.595305, 0.005775], [3.799039, 9.501668, 1.90571], [5.700692, 7.601246, 1.908841], [5.700692, 9.501701, 0.005775], [3.799603, 7.603142, 3.804236], [3.801499, 9.498537, 5.705325], [5.700692, 7.600107, 5.705325], [5.700692, 9.498537, 3.806132], [3.799603, 7.603142, 7.606414], [3.799039, 9.501668, 9.50494], [5.700692, 7.601246, 9.501809], [5.700692, 9.498537, 7.604518], [7.607126, 0.002503, 0.005775], [7.602344, 1.902438, 1.90571], [9.505199, 0.002503, 1.900818], [9.505199, 1.897546, 0.005775], [7.593943, 0.002503, 3.812073], [7.599884, 1.90557, 5.705325], [9.50034, 0.002503, 5.705325], [9.500306, 1.902438, 3.803673], [7.593943, 0.002503, 7.598577], [7.602344, 1.902438, 9.50494], [9.505199, 0.002503, 9.509833], [9.500306, 1.902438, 7.606977], [7.593943, 3.808802, 0.005775], [7.599884, 5.702053, 1.908841], [9.500306, 3.800401, 1.90571], [9.50034, 5.702053, 0.005775], [7.601781, 3.800964, 3.804236], [7.598746, 5.702053, 5.705325], [9.497175, 3.80286, 5.705325], [9.497175, 5.702053, 3.806132], [7.601781, 3.800964, 7.606414], [7.599884, 5.702053, 9.501809], [9.500306, 3.800401, 9.50494], [9.497175, 5.702053, 7.604518], [7.593943, 7.595305, 0.005775], [7.602344, 9.501668, 1.90571], [9.500306, 7.603706, 1.90571], [9.505199, 9.506561, 0.005775], [7.601781, 7.603142, 3.804236], [7.599884, 9.498537, 5.705325], [9.497175, 7.601246, 5.705325], [9.500306, 9.501668, 3.803673], [7.601781, 7.603142, 7.606414], [7.602344, 9.501668, 9.50494], [9.500306, 7.603706, 9.50494], [9.500306, 9.501668, 7.606977]]}, "relaxed_by_dft_angstrom": {"symbols": ["Al", "Rh", "Rh", "Rh", "Rh", "Rh", "Rh", "Rh", "Rh", "Rh", "Rh", "Rh", "Rh", "Rh", "Rh", "Rh", "Rh", "Rh", "Rh", "Rh", "Rh", "Rh", "Rh", "Rh", "Rh", "Rh", "Rh", "Rh", "Rh", "Rh", "Rh", "Rh", "Rh", "Rh", "Rh", "Rh", "Rh", "Rh", "Rh", "Rh", "Rh", "Rh", "Rh", "Rh", "Rh", "Rh", "Rh", "Rh", "Rh", "Rh", "Rh", "Rh", "Rh", "Rh", "Rh", "Rh", "Rh", "Rh", "Rh", "Rh", "Rh", "Rh", "Rh", "Rh", "Rh", "Rh", "Rh", "Rh", "Rh", "Rh", "Rh", "Rh", "Rh", "Rh", "Rh", "Rh", "Rh", "Rh", "Rh", "Rh", "Rh", "Rh", "Rh", "Rh", "Rh", "Rh", "Rh", "Rh", "Rh", "Rh", "Rh", "Rh", "Rh", "Rh", "Rh", "Rh", "Rh", "Rh", "Rh", "Rh", "Rh", "Rh", "Rh", "Rh", "Rh", "Rh", "Rh", "Rh"], "cell": [[11.3991, 0.0, 0.0], [0.0, 11.3991, 0.0], [0.0, 0.0, 11.3991]], "positions": [[0.001142, 0.002503, 0.005775], [0.001142, 1.897546, 1.900818], [1.896184, 0.002503, 1.900818], [1.896184, 1.897546, 0.005775], [0.001142, 0.002503, 3.798891], [0.001142, 1.902405, 5.705325], [1.901044, 0.002503, 5.705325], [1.901077, 1.902438, 3.803673], [0.001142, 0.002503, 7.61176], [0.001142, 1.897546, 9.509833], [1.896184, 0.002503, 9.509833], [1.901077, 1.902438, 7.606977], [0.001142, 3.795619, 0.005775], [0.001142, 5.702053, 1.905677], [1.901077, 3.800401, 1.90571], [1.901044, 5.702053, 0.005775], [0.001142, 3.808801, 3.812073], [0.001142, 5.702053, 5.705325], [1.904208, 3.80286, 5.705325], [1.904208, 5.702053, 3.806132], [0.001142, 3.808801, 7.598577], [0.001142, 5.702053, 9.504973], [1.901077, 3.800401, 9.50494], [1.904208, 5.702053, 7.604518], [0.001142, 7.608488, 0.005775], [0.001142, 9.506561, 1.900818], [1.901077, 7.603705, 1.90571], [1.896184, 9.506561, 0.005775], [0.001142, 7.595305, 3.812073], [0.001142, 9.501701, 5.705325], [1.904208, 7.601246, 5.705325], [1.901077, 9.501668, 3.803673], [0.001142, 7.595305, 7.598577], [0.001142, 9.506561, 9.509833], [1.901077, 7.603705, 9.50494], [1.901077, 9.501668, 7.606977], [3.794257, 0.002503, 0.005775], [3.799039, 1.902438, 1.90571], [5.700692, 0.002503, 1.905677], [5.700692, 1.902405, 0.005775], [3.80744, 0.002503, 3.812073], [3.801499, 1.905569, 5.705325], [5.700692, 0.002503, 5.705325], [5.700692, 1.905569, 3.806132], [3.80744, 0.002503, 7.598577], [3.799039, 1.902438, 9.50494], [5.700692, 0.002503, 9.504973], [5.700692, 1.905569, 7.604518], [3.80744, 3.808801, 0.005775], [3.801499, 5.702053, 1.908841], [5.700692, 3.80286, 1.908841], [5.700692, 5.702053, 0.005775], [3.799603, 3.800964, 3.804236], [3.802638, 5.702053, 5.705325], [5.700692, 3.803999, 5.705325], [5.700692, 5.702053, 3.807271], [3.799603, 3.800964, 7.606414], [3.801499, 5.702053, 9.501809], [5.700692, 3.80286, 9.501809], [5.700692, 5.702053, 7.603379], [3.80744, 7.595305, 0.005775], [3.799039, 9.501668, 1.90571], [5.700692, 7.601246, 1.908841], [5.700692, 9.501701, 0.005775], [3.799603, 7.603142, 3.804236], [3.801499, 9.498537, 5.705325], [5.700692, 7.600107, 5.705325], [5.700692, 9.498537, 3.806132], [3.799603, 7.603142, 7.606414], [3.799039, 9.501668, 9.50494], [5.700692, 7.601246, 9.501809], [5.700692, 9.498537, 7.604518], [7.607126, 0.002503, 0.005775], [7.602344, 1.902438, 1.90571], [9.505199, 0.002503, 1.900818], [9.505199, 1.897546, 0.005775], [7.593943, 0.002503, 3.812073], [7.599885, 1.905569, 5.705325], [9.50034, 0.002503, 5.705325], [9.500307, 1.902438, 3.803673], [7.593943, 0.002503, 7.598577], [7.602344, 1.902438, 9.50494], [9.505199, 0.002503, 9.509833], [9.500307, 1.902438, 7.606977], [7.593943, 3.808801, 0.005775], [7.599885, 5.702053, 1.908841], [9.500307, 3.800401, 1.90571], [9.50034, 5.702053, 0.005775], [7.601781, 3.800964, 3.804236], [7.598746, 5.702053, 5.705325], [9.497175, 3.80286, 5.705325], [9.497175, 5.702053, 3.806132], [7.601781, 3.800964, 7.606414], [7.599885, 5.702053, 9.501809], [9.500307, 3.800401, 9.50494], [9.497175, 5.702053, 7.604518], [7.593943, 7.595305, 0.005775], [7.602344, 9.501668, 1.90571], [9.500307, 7.603705, 1.90571], [9.505199, 9.506561, 0.005775], [7.601781, 7.603142, 3.804236], [7.599885, 9.498537, 5.705325], [9.497175, 7.601246, 5.705325], [9.500307, 9.501668, 3.803673], [7.601781, 7.603142, 7.606414], [7.602344, 9.501668, 9.50494], [9.500307, 7.603705, 9.50494], [9.500307, 9.501668, 7.606977]]}}, {"cell": "clean Σ5(210) tilt boundary", "k_mesh": [4, 4, 2], "energy_eV": -564531.9694971903, "stress_GPa": [[2.7026, -0.0021, 0.0071], [-0.0021, 3.1722, 0.1587], [0.0071, 0.1587, -0.5658]], "total_site_moment_bohr_magnetons": 0.0, "start_made_by": "relaxation in the learned potential PET-OMat", "start_angstrom": {"symbols": ["Rh", "Rh", "Rh", "Rh", "Rh", "Rh", "Rh", "Rh", "Rh", "Rh", "Rh", "Rh", "Rh", "Rh", "Rh", "Rh", "Rh", "Rh", "Rh", "Rh", "Rh", "Rh", "Rh", "Rh", "Rh", "Rh", "Rh", "Rh", "Rh", "Rh", "Rh", "Rh", "Rh", "Rh", "Rh", "Rh", "Rh", "Rh", "Rh", "Rh", "Rh", "Rh", "Rh", "Rh", "Rh", "Rh", "Rh", "Rh", "Rh", "Rh", "Rh", "Rh", "Rh", "Rh", "Rh", "Rh", "Rh", "Rh", "Rh", "Rh", "Rh", "Rh", "Rh", "Rh", "Rh", "Rh", "Rh", "Rh", "Rh", "Rh", "Rh", "Rh", "Rh", "Rh", "Rh", "Rh", "Rh", "Rh", "Rh", "Rh", "Rh", "Rh", "Rh", "Rh", "Rh", "Rh", "Rh", "Rh"], "cell": [[7.5994, 0.0, 0.0], [0.0, 8.496387, -0.0], [1.89985, 0.849639, 19.427952]], "positions": [[7.596911, 0.836506, 15.005157], [1.896369, 2.531126, 16.192965], [7.596736, 4.255372, 16.850908], [7.596202, 1.684321, 17.705224], [1.896916, 3.423591, 18.623136], [9.496201, 0.852896, 19.439225], [1.896686, 1.680757, 0.827361], [3.796801, 3.420027, 1.745274], [3.796267, 0.848975, 2.59959], [1.897233, 2.573221, 3.257532], [1.896242, 8.516035, 4.44534], [1.897138, 2.530826, 13.818688], [3.796963, 4.25387, 13.189652], [7.596602, 1.695828, 12.287103], [1.897002, 3.428411, 11.379844], [1.896753, 0.853775, 10.612865], [7.596351, 2.552174, 9.725249], [1.896849, 4.250572, 8.837632], [1.896601, 1.675936, 8.070653], [3.7964, 3.408519, 7.163394], [7.59604, 0.850477, 6.260846], [1.896464, 2.573521, 5.631809], [1.897361, 5.0847, 15.005157], [3.796219, 6.77932, 16.192965], [1.897186, 8.503566, 16.850908], [1.896652, 5.932514, 17.705224], [3.796766, 7.671784, 18.623136], [3.796651, 5.10109, 19.439225], [3.796536, 5.928951, 0.827361], [5.696651, 7.668221, 1.745274], [5.696117, 5.097169, 2.59959], [3.797083, 6.821415, 3.257532], [3.796092, 4.267841, 4.44534], [3.796988, 6.77902, 13.818688], [5.696813, 8.502064, 13.189652], [1.897052, 5.944022, 12.287103], [3.796852, 7.676605, 11.379844], [3.796603, 5.101969, 10.612865], [1.896801, 6.800368, 9.725249], [3.796699, 8.498766, 8.837632], [3.796451, 5.92413, 8.070653], [5.69625, 7.656713, 7.163394], [1.89649, 5.098671, 6.260846], [3.796314, 6.821715, 5.631809], [3.797211, 0.836506, 15.005157], [5.696069, 2.531126, 16.192965], [3.797036, 4.255372, 16.850908], [3.796502, 1.684321, 17.705224], [5.696616, 3.423591, 18.623136], [5.696501, 0.852896, 19.439225], [5.696386, 1.680757, 0.827361], [7.596501, 3.420027, 1.745274], [7.595967, 0.848975, 2.59959], [5.696933, 2.573221, 3.257532], [5.695942, 8.516035, 4.44534], [5.696838, 2.530826, 13.818688], [7.596663, 4.25387, 13.189652], [3.796902, 1.695828, 12.287103], [5.696702, 3.428411, 11.379844], [5.696453, 0.853775, 10.612865], [3.796651, 2.552174, 9.725249], [5.696549, 4.250572, 8.837632], [5.696301, 1.675936, 8.070653], [7.5961, 3.408519, 7.163394], [3.79634, 0.850477, 6.260846], [5.696164, 2.573521, 5.631809], [5.697061, 5.0847, 15.005157], [7.595919, 6.77932, 16.192965], [5.696886, 8.503566, 16.850908], [5.696352, 5.932514, 17.705224], [7.596466, 7.671784, 18.623136], [7.596351, 5.10109, 19.439225], [7.596236, 5.928951, 0.827361], [1.896951, 7.668221, 1.745274], [1.896417, 5.097169, 2.59959], [7.596783, 6.821415, 3.257532], [7.595792, 4.267841, 4.44534], [7.596688, 6.77902, 13.818688], [1.897113, 8.502064, 13.189652], [5.696752, 5.944022, 12.287103], [7.596552, 7.676605, 11.379844], [7.596303, 5.101969, 10.612865], [5.696501, 6.800368, 9.725249], [7.596399, 8.498766, 8.837632], [7.596151, 5.92413, 8.070653], [1.89655, 7.656713, 7.163394], [5.69619, 5.098671, 6.260846], [7.596014, 6.821715, 5.631809]]}, "relaxed_by_dft_angstrom": {"symbols": ["Rh", "Rh", "Rh", "Rh", "Rh", "Rh", "Rh", "Rh", "Rh", "Rh", "Rh", "Rh", "Rh", "Rh", "Rh", "Rh", "Rh", "Rh", "Rh", "Rh", "Rh", "Rh", "Rh", "Rh", "Rh", "Rh", "Rh", "Rh", "Rh", "Rh", "Rh", "Rh", "Rh", "Rh", "Rh", "Rh", "Rh", "Rh", "Rh", "Rh", "Rh", "Rh", "Rh", "Rh", "Rh", "Rh", "Rh", "Rh", "Rh", "Rh", "Rh", "Rh", "Rh", "Rh", "Rh", "Rh", "Rh", "Rh", "Rh", "Rh", "Rh", "Rh", "Rh", "Rh", "Rh", "Rh", "Rh", "Rh", "Rh", "Rh", "Rh", "Rh", "Rh", "Rh", "Rh", "Rh", "Rh", "Rh", "Rh", "Rh", "Rh", "Rh", "Rh", "Rh", "Rh", "Rh", "Rh", "Rh"], "cell": [[7.5994, 0.0, 0.0], [0.0, 8.496387, 0.0], [1.89985, 0.849639, 19.427952]], "positions": [[7.595962, 0.841296, 15.005958], [1.896758, 2.525566, 16.189626], [7.596158, 4.248913, 16.848943], [7.596286, 1.689015, 17.716174], [1.896842, 3.413995, 18.619415], [9.496201, 0.852897, 19.439225], [1.896761, 1.690352, 0.831082], [3.796716, 3.415333, 1.734323], [3.796845, 0.855435, 2.601555], [1.896845, 2.578782, 3.260871], [1.89719, 8.511245, 4.444539], [1.896626, 2.529513, 13.820144], [3.796508, 4.249525, 13.188499], [7.596105, 1.703137, 12.272318], [1.896562, 3.425291, 11.381947], [1.896592, 0.853884, 10.609467], [7.596351, 2.552174, 9.725249], [1.89701, 4.250464, 8.84103], [1.89704, 1.679057, 8.068551], [3.796898, 3.40121, 7.178179], [7.596494, 0.854823, 6.261998], [1.896976, 2.574835, 5.630353], [1.896412, 5.08949, 15.005958], [3.796608, 6.773759, 16.189626], [1.896608, 8.497106, 16.848943], [1.896736, 5.937208, 17.716174], [3.796692, 7.662189, 18.619415], [3.796651, 5.10109, 19.439225], [3.796611, 5.938546, 0.831082], [5.696566, 7.663527, 1.734323], [5.696695, 5.103628, 2.601555], [3.796695, 6.826975, 3.260871], [3.79704, 4.263051, 4.444539], [3.796476, 6.777706, 13.820144], [5.696358, 8.497718, 13.188499], [1.896555, 5.951331, 12.272318], [3.796412, 7.673484, 11.381947], [3.796442, 5.102077, 10.609467], [1.896801, 6.800367, 9.725249], [3.79686, 8.498657, 8.84103], [3.79689, 5.92725, 8.068551], [5.696748, 7.649404, 7.178179], [1.896944, 5.103017, 6.261998], [3.796826, 6.823028, 5.630353], [3.796262, 0.841296, 15.005958], [5.696458, 2.525566, 16.189626], [3.796458, 4.248913, 16.848943], [3.796586, 1.689015, 17.716174], [5.696542, 3.413995, 18.619415], [5.696501, 0.852897, 19.439225], [5.696461, 1.690352, 0.831082], [7.596416, 3.415333, 1.734323], [7.596545, 0.855435, 2.601555], [5.696545, 2.578782, 3.260871], [5.69689, 8.511245, 4.444539], [5.696326, 2.529513, 13.820144], [7.596208, 4.249525, 13.188499], [3.796405, 1.703137, 12.272318], [5.696262, 3.425291, 11.381947], [5.696292, 0.853884, 10.609467], [3.796651, 2.552174, 9.725249], [5.69671, 4.250464, 8.84103], [5.69674, 1.679057, 8.068551], [7.596598, 3.40121, 7.178179], [3.796794, 0.854823, 6.261998], [5.696676, 2.574835, 5.630353], [5.696112, 5.08949, 15.005958], [7.596308, 6.773759, 16.189626], [5.696308, 8.497106, 16.848943], [5.696436, 5.937208, 17.716174], [7.596392, 7.662189, 18.619415], [7.596351, 5.10109, 19.439225], [7.596311, 5.938546, 0.831082], [1.896866, 7.663527, 1.734323], [1.896995, 5.103628, 2.601555], [7.596395, 6.826975, 3.260871], [7.59674, 4.263051, 4.444539], [7.596176, 6.777706, 13.820144], [1.896658, 8.497718, 13.188499], [5.696255, 5.951331, 12.272318], [7.596112, 7.673484, 11.381947], [7.596142, 5.102077, 10.609467], [5.696501, 6.800367, 9.725249], [7.59656, 8.498657, 8.84103], [7.59659, 5.92725, 8.068551], [1.897048, 7.649404, 7.178179], [5.696644, 5.103017, 6.261998], [7.596526, 6.823028, 5.630353]]}}, {"cell": "Σ5(210) tilt boundary with one Al", "site": "in place of one Rh, 0.1 Å from site 1, with like sites only 2.37 Å apart, 10 neighbours at 2.36–2.86 Å and the next at 3.61", "energy_from_the_grain_eV": -0.358, "k_mesh": [4, 4, 2], "energy_eV": -558659.4693892583, "stress_GPa": [[2.6728, -0.0014, 0.0012], [-0.0014, 3.1254, 0.0319], [0.0012, 0.0319, 0.0908]], "total_site_moment_bohr_magnetons": 0.0, "start_made_by": "relaxation in the learned potential PET-OMat", "start_angstrom": {"symbols": ["Rh", "Rh", "Rh", "Rh", "Rh", "Rh", "Rh", "Rh", "Rh", "Rh", "Rh", "Rh", "Rh", "Rh", "Rh", "Rh", "Rh", "Rh", "Rh", "Rh", "Rh", "Rh", "Rh", "Rh", "Rh", "Rh", "Rh", "Rh", "Rh", "Rh", "Rh", "Rh", "Rh", "Rh", "Rh", "Rh", "Rh", "Rh", "Rh", "Rh", "Rh", "Rh", "Rh", "Rh", "Rh", "Rh", "Rh", "Rh", "Rh", "Rh", "Rh", "Rh", "Rh", "Rh", "Rh", "Rh", "Rh", "Rh", "Rh", "Rh", "Rh", "Rh", "Rh", "Rh", "Rh", "Rh", "Rh", "Rh", "Rh", "Rh", "Rh", "Rh", "Rh", "Rh", "Rh", "Al", "Rh", "Rh", "Rh", "Rh", "Rh", "Rh", "Rh", "Rh", "Rh", "Rh", "Rh", "Rh"], "cell": [[7.5994, 0.0, 0.0], [0.0, 8.496387, 0.0], [1.89985, 0.849639, 19.427952]], "positions": [[7.599301, 0.842315, 15.018414], [1.897803, 2.506953, 16.203854], [7.59472, 4.238319, 16.855882], [7.59234, 1.672586, 17.73614], [1.89801, 3.399728, 18.634442], [9.497097, 0.83686, 19.475648], [1.900739, 1.67916, 0.847001], [3.797723, 3.367728, 1.723653], [3.797637, 0.835524, 2.618909], [1.897391, 2.558182, 3.272167], [1.887621, 8.512307, 4.461883], [1.894944, 2.545531, 13.828719], [3.793816, 4.263673, 13.196071], [7.59588, 1.718414, 12.275594], [1.895261, 3.441868, 11.385911], [1.896082, 0.870778, 10.611429], [7.595275, 2.567947, 9.727017], [1.897738, 4.269219, 8.840531], [1.896653, 1.696017, 8.069756], [3.796541, 3.41604, 7.184014], [7.595842, 0.868943, 6.256246], [1.89481, 2.597353, 5.636152], [1.895821, 5.091477, 15.031317], [3.798883, 6.76376, 16.196697], [1.897795, 8.487401, 16.871598], [1.897861, 5.918482, 17.711605], [3.793294, 7.647934, 18.63662], [3.797182, 5.091882, 19.446665], [3.797172, 5.923463, 0.844162], [5.702338, 7.646199, 1.777664], [5.676475, 5.079648, 2.604391], [3.797765, 6.80799, 3.269832], [3.796538, 4.26077, 4.47364], [3.796464, 6.794472, 13.825131], [5.695637, 8.512879, 13.192964], [1.895665, 5.966242, 12.277716], [3.79564, 7.689936, 11.384237], [3.795157, 5.11926, 10.614479], [1.897033, 6.818458, 9.726086], [3.796064, 8.513498, 8.842157], [3.795827, 5.944114, 8.071046], [5.696051, 7.667113, 7.168454], [1.890467, 5.119794, 6.255878], [3.795931, 6.829872, 5.634774], [3.791994, 0.842218, 15.01924], [5.697731, 2.507432, 16.194466], [3.800106, 4.238408, 16.855513], [3.803031, 1.672643, 17.735944], [5.697462, 3.403832, 18.614173], [5.697468, 0.846429, 19.424139], [5.694531, 1.679404, 0.846877], [7.597384, 3.424466, 1.754383], [7.597481, 0.850528, 2.604258], [5.6974, 2.558459, 3.272127], [5.705404, 8.511869, 4.460635], [5.695915, 2.54833, 13.824781], [7.597159, 4.265226, 13.188279], [3.795479, 1.718146, 12.277513], [5.695713, 3.442498, 11.383667], [5.694915, 0.871103, 10.611816], [3.795592, 2.569317, 9.730208], [5.694288, 4.269435, 8.839853], [5.695208, 1.695842, 8.06945], [7.596262, 3.42555, 7.181147], [3.796352, 0.866936, 6.262695], [5.697557, 2.597326, 5.636125], [5.696052, 5.092848, 15.012313], [7.596268, 6.763209, 16.196437], [5.697465, 8.483698, 16.845886], [5.69766, 5.931915, 17.729732], [7.601613, 7.647808, 18.635863], [7.598024, 5.091644, 19.446599], [7.597269, 5.927398, 0.84726], [1.892383, 7.645854, 1.77899], [1.918928, 5.079458, 2.604062], [7.59578, 6.763993, 3.233581], [7.596194, 4.304518, 4.430381], [7.594224, 6.795151, 13.824773], [1.895676, 8.511822, 13.192365], [5.69608, 5.965922, 12.276115], [7.594939, 7.689952, 11.382331], [7.595695, 5.122127, 10.601615], [5.694018, 6.818367, 9.725641], [7.595542, 8.513777, 8.836955], [7.595854, 5.947202, 8.070183], [1.897101, 7.667126, 7.16911], [5.702178, 5.119865, 6.255583], [7.595743, 6.858295, 5.587352]]}, "relaxed_by_dft_angstrom": {"symbols": ["Rh", "Rh", "Rh", "Rh", "Rh", "Rh", "Rh", "Rh", "Rh", "Rh", "Rh", "Rh", "Rh", "Rh", "Rh", "Rh", "Rh", "Rh", "Rh", "Rh", "Rh", "Rh", "Rh", "Rh", "Rh", "Rh", "Rh", "Rh", "Rh", "Rh", "Rh", "Rh", "Rh", "Rh", "Rh", "Rh", "Rh", "Rh", "Rh", "Rh", "Rh", "Rh", "Rh", "Rh", "Rh", "Rh", "Rh", "Rh", "Rh", "Rh", "Rh", "Rh", "Rh", "Rh", "Rh", "Rh", "Rh", "Rh", "Rh", "Rh", "Rh", "Rh", "Rh", "Rh", "Rh", "Rh", "Rh", "Rh", "Rh", "Rh", "Rh", "Rh", "Rh", "Rh", "Rh", "Al", "Rh", "Rh", "Rh", "Rh", "Rh", "Rh", "Rh", "Rh", "Rh", "Rh", "Rh", "Rh"], "cell": [[7.5994, 0.0, 0.0], [0.0, 8.496387, 0.0], [1.89985, 0.849639, 19.427952]], "positions": [[7.604046, 0.840596, 15.018219], [1.897337, 2.500397, 16.208356], [7.592306, 4.234107, 16.856825], [7.591772, 1.667515, 17.735728], [1.897371, 3.402903, 18.633493], [9.496495, 0.831778, 19.478171], [1.898261, 1.673841, 0.846129], [3.796899, 3.36723, 1.732191], [3.797304, 0.826004, 2.617653], [1.900256, 2.555815, 3.273109], [1.890848, 8.512721, 4.460395], [1.895392, 2.550699, 13.83071], [3.795135, 4.265625, 13.192449], [7.596193, 1.718443, 12.278953], [1.897031, 3.444428, 11.383053], [1.896431, 0.873127, 10.609376], [7.595778, 2.570982, 9.729054], [1.896536, 4.271754, 8.837141], [1.898475, 1.696951, 8.068331], [3.796457, 3.418506, 7.181425], [7.596228, 0.875378, 6.25945], [1.894387, 2.603084, 5.638285], [1.895058, 5.085871, 15.028087], [3.799025, 6.758932, 16.197208], [1.897031, 8.482796, 16.8697], [1.897456, 5.914083, 17.704032], [3.792101, 7.643164, 18.639793], [3.795717, 5.087032, 19.450279], [3.796941, 5.923593, 0.84598], [5.70798, 7.645422, 1.781567], [5.675641, 5.075948, 2.607753], [3.79708, 6.802521, 3.272469], [3.796869, 4.264114, 4.474827], [3.796897, 6.797625, 13.826562], [5.695652, 8.51625, 13.19505], [1.896436, 5.968055, 12.278745], [3.796349, 7.692635, 11.385197], [3.795392, 5.122696, 10.612578], [1.897279, 6.821305, 9.723332], [3.796634, 8.515801, 8.838196], [3.796503, 5.9461, 8.072647], [5.69987, 7.672072, 7.161125], [1.892238, 5.122931, 6.253881], [3.79635, 6.829444, 5.638078], [3.788286, 0.83958, 15.020327], [5.697045, 2.500114, 16.19517], [3.801111, 4.233823, 16.855488], [3.801812, 1.667254, 17.735702], [5.696626, 3.403312, 18.6165], [5.696902, 0.842781, 19.423078], [5.69542, 1.674108, 0.845913], [7.596717, 3.42495, 1.751915], [7.596543, 0.852301, 2.605111], [5.693663, 2.556036, 3.273188], [5.702863, 8.512482, 4.46124], [5.69613, 2.553082, 13.827603], [7.596981, 4.26779, 13.186745], [3.795596, 1.718517, 12.28025], [5.69513, 3.445496, 11.381722], [5.695749, 0.873331, 10.610927], [3.7964, 2.570197, 9.731294], [5.696367, 4.27203, 8.837117], [5.69456, 1.697066, 8.068702], [7.596163, 3.429892, 7.177122], [3.796479, 0.86934, 6.259096], [5.698642, 2.602752, 5.638186], [5.697766, 5.090949, 15.008949], [7.594932, 6.759473, 16.19759], [5.696949, 8.475147, 16.846302], [5.696596, 5.931455, 17.734546], [7.601409, 7.64325, 18.639633], [7.598071, 5.087162, 19.450225], [7.596594, 5.91865, 0.846807], [1.886252, 7.6454, 1.781693], [1.918552, 5.075841, 2.607904], [7.597013, 6.761553, 3.224132], [7.596672, 4.314948, 4.43522], [7.59466, 6.798136, 13.825502], [1.896734, 8.51444, 13.19142], [5.695634, 5.96784, 12.277141], [7.595654, 7.692637, 11.382013], [7.596392, 5.123482, 10.605122], [5.695112, 6.820521, 9.72318], [7.595785, 8.517515, 8.836989], [7.59616, 5.94895, 8.067337], [1.893008, 7.671582, 7.161355], [5.700756, 5.123086, 6.253332], [7.596076, 6.868914, 5.582589]]}}, {"cell": "Σ5(210) tilt boundary with one Al", "site": "in place of one Rh, 0.1 Å from site 1, with like sites only 2.37 Å apart, 10 neighbours at 2.36–2.86 Å and the next at 3.58", "energy_from_the_grain_eV": -0.266, "k_mesh": [4, 4, 2], "energy_eV": -558659.37852743, "stress_GPa": [[2.6459, 0.0021, 0.002], [0.0021, 3.1727, 0.2283], [0.002, 0.2283, 0.0322]], "total_site_moment_bohr_magnetons": 0.0, "start_made_by": "relaxation in the learned potential PET-OMat", "start_angstrom": {"symbols": ["Rh", "Rh", "Rh", "Rh", "Rh", "Rh", "Rh", "Rh", "Rh", "Rh", "Rh", "Rh", "Rh", "Rh", "Rh", "Rh", "Rh", "Rh", "Rh", "Rh", "Rh", "Rh", "Rh", "Rh", "Rh", "Rh", "Rh", "Rh", "Rh", "Rh", "Rh", "Rh", "Rh", "Rh", "Rh", "Rh", "Rh", "Rh", "Rh", "Rh", "Rh", "Rh", "Rh", "Rh", "Rh", "Rh", "Rh", "Rh", "Rh", "Rh", "Rh", "Rh", "Rh", "Rh", "Rh", "Al", "Rh", "Rh", "Rh", "Rh", "Rh", "Rh", "Rh", "Rh", "Rh", "Rh", "Rh", "Rh", "Rh", "Rh", "Rh", "Rh", "Rh", "Rh", "Rh", "Rh", "Rh", "Rh", "Rh", "Rh", "Rh", "Rh", "Rh", "Rh", "Rh", "Rh", "Rh", "Rh"], "cell": [[7.5994, 0.0, 0.0], [0.0, 8.496387, 0.0], [1.89985, 0.849639, 19.427952]], "positions": [[7.582563, 0.84647, 15.019], [1.898595, 2.533308, 16.19221], [7.593152, 4.244937, 16.840848], [7.598696, 1.684316, 17.707878], [1.89835, 3.410086, 18.622731], [9.497925, 0.850796, 19.440388], [1.897047, 1.684779, 0.830438], [3.798706, 3.407515, 1.724304], [3.798908, 0.852286, 2.601269], [1.901793, 2.573671, 3.262694], [1.896947, 8.513719, 4.451774], [1.895009, 2.539053, 13.827852], [3.773731, 4.265252, 13.194445], [7.59255, 1.71032, 12.312496], [1.894766, 3.434867, 11.395474], [1.895118, 0.85305, 10.595112], [7.591674, 2.559739, 9.742297], [1.895594, 4.25421, 8.854629], [1.895315, 1.690829, 8.069603], [3.79422, 3.406108, 7.185411], [7.59413, 0.860504, 6.273364], [1.895327, 2.583279, 5.633142], [1.895925, 5.095619, 15.033136], [3.799533, 6.766036, 16.194687], [1.898405, 8.497722, 16.84768], [1.898551, 5.934825, 17.722635], [3.797582, 7.658766, 18.621209], [3.796429, 5.095976, 19.437126], [3.798067, 5.935145, 0.83195], [5.698496, 7.66001, 1.736742], [5.697887, 5.101161, 2.603474], [3.798532, 6.82213, 3.264006], [3.797337, 4.263933, 4.449184], [3.794428, 6.790734, 13.830863], [5.694797, 8.501356, 13.188705], [1.895297, 5.992224, 12.261695], [3.793025, 7.677969, 11.398466], [3.795083, 5.105844, 10.618362], [1.895039, 6.805299, 9.722677], [3.790637, 8.511736, 8.862037], [3.795808, 5.935588, 8.075261], [5.695621, 7.658624, 7.191356], [1.896306, 5.109531, 6.269987], [3.794427, 6.830268, 5.634909], [3.808225, 0.846771, 15.019475], [5.698176, 2.499642, 16.147317], [3.802757, 4.245154, 16.841301], [3.798055, 1.684132, 17.707395], [5.698124, 3.408065, 18.62027], [5.698556, 0.851308, 19.43554], [5.69934, 1.685414, 0.83192], [7.598014, 3.411832, 1.740224], [7.597961, 0.853762, 2.603373], [5.695156, 2.575996, 3.264859], [5.696088, 8.513134, 4.456249], [5.694477, 2.590037, 13.791787], [7.616024, 4.26596, 13.193826], [3.797418, 1.710221, 12.312025], [5.694773, 3.430336, 11.399864], [5.694707, 0.86569, 10.643499], [3.798099, 2.559704, 9.742032], [5.695232, 4.261025, 8.842563], [5.695347, 1.685496, 8.08448], [7.597154, 3.406535, 7.184974], [3.796646, 0.860572, 6.273654], [5.695187, 2.577779, 5.636317], [5.695856, 5.058057, 14.994554], [7.597024, 6.766063, 16.194899], [5.698093, 8.495829, 16.842876], [5.698277, 5.924188, 17.718594], [7.598987, 7.658728, 18.621394], [7.600275, 5.09606, 19.436982], [7.598028, 5.933714, 0.835815], [1.898496, 7.659908, 1.736442], [1.899176, 5.100576, 2.602862], [7.598021, 6.82368, 3.265324], [7.595488, 4.265232, 4.45375], [7.594712, 6.791222, 13.830801], [1.895306, 8.511122, 13.209268], [5.695, 5.934647, 12.295717], [7.596348, 7.678295, 11.398394], [7.594588, 5.105805, 10.618509], [5.695048, 6.80663, 9.740421], [7.600026, 8.51185, 8.862122], [7.594586, 5.935602, 8.075752], [1.896083, 7.65586, 7.18616], [5.695133, 5.106494, 6.284263], [7.596014, 6.829723, 5.635645]]}, "relaxed_by_dft_angstrom": {"symbols": ["Rh", "Rh", "Rh", "Rh", "Rh", "Rh", "Rh", "Rh", "Rh", "Rh", "Rh", "Rh", "Rh", "Rh", "Rh", "Rh", "Rh", "Rh", "Rh", "Rh", "Rh", "Rh", "Rh", "Rh", "Rh", "Rh", "Rh", "Rh", "Rh", "Rh", "Rh", "Rh", "Rh", "Rh", "Rh", "Rh", "Rh", "Rh", "Rh", "Rh", "Rh", "Rh", "Rh", "Rh", "Rh", "Rh", "Rh", "Rh", "Rh", "Rh", "Rh", "Rh", "Rh", "Rh", "Rh", "Al", "Rh", "Rh", "Rh", "Rh", "Rh", "Rh", "Rh", "Rh", "Rh", "Rh", "Rh", "Rh", "Rh", "Rh", "Rh", "Rh", "Rh", "Rh", "Rh", "Rh", "Rh", "Rh", "Rh", "Rh", "Rh", "Rh", "Rh", "Rh", "Rh", "Rh", "Rh", "Rh"], "cell": [[7.5994, 0.0, 0.0], [0.0, 8.496387, 0.0], [1.89985, 0.849639, 19.427952]], "positions": [[7.58791, 0.845799, 15.018985], [1.897959, 2.532922, 16.197552], [7.594173, 4.242871, 16.841272], [7.591179, 1.681189, 17.69896], [1.897556, 3.40961, 18.623692], [9.496972, 0.848312, 19.436147], [1.896065, 1.681798, 0.827649], [3.79749, 3.407523, 1.729394], [3.798579, 0.848358, 2.599152], [1.899654, 2.567049, 3.263257], [1.898035, 8.51258, 4.450421], [1.895615, 2.547829, 13.833635], [3.776451, 4.267554, 13.200838], [7.589083, 1.709241, 12.318754], [1.896023, 3.433292, 11.396966], [1.895691, 0.853826, 10.59524], [7.592299, 2.564113, 9.745732], [1.896349, 4.255122, 8.857684], [1.895743, 1.692247, 8.070533], [3.794269, 3.410481, 7.182634], [7.592824, 0.861705, 6.272439], [1.895618, 2.585832, 5.633607], [1.896502, 5.092878, 15.030022], [3.801429, 6.761636, 16.197198], [1.897318, 8.494552, 16.845259], [1.897615, 5.932887, 17.72001], [3.795985, 7.6596, 18.619629], [3.797402, 5.093137, 19.435816], [3.796951, 5.93113, 0.832173], [5.698292, 7.659838, 1.735558], [5.697621, 5.097196, 2.602044], [3.798595, 6.817914, 3.26497], [3.796357, 4.265534, 4.44753], [3.790621, 6.79558, 13.832017], [5.695674, 8.500456, 13.187373], [1.895882, 5.993729, 12.272881], [3.796573, 7.682735, 11.397185], [3.795001, 5.108048, 10.623169], [1.895968, 6.805438, 9.724457], [3.790286, 8.513144, 8.860337], [3.796096, 5.936992, 8.078322], [5.696088, 7.661491, 7.19343], [1.896179, 5.109362, 6.270511], [3.794297, 6.833963, 5.636524], [3.804832, 0.846094, 15.018854], [5.697, 2.493711, 16.138353], [3.800327, 4.242781, 16.841365], [3.80326, 1.681056, 17.69893], [5.697652, 3.406503, 18.617587], [5.697369, 0.847881, 19.437173], [5.698904, 1.682941, 0.828612], [7.59723, 3.409728, 1.738285], [7.596364, 0.851068, 2.605495], [5.695708, 2.570255, 3.265521], [5.695925, 8.514612, 4.453644], [5.695262, 2.588361, 13.780712], [7.614735, 4.267348, 13.200932], [3.801911, 1.709485, 12.318119], [5.695536, 3.436891, 11.397959], [5.695599, 0.871441, 10.64286], [3.799001, 2.563752, 9.744884], [5.695752, 4.263, 8.836801], [5.696379, 1.687184, 8.084111], [7.597541, 3.41036, 7.183516], [3.798949, 0.862748, 6.274962], [5.696033, 2.582407, 5.636853], [5.696161, 5.053825, 15.006002], [7.594165, 6.762033, 16.197198], [5.697258, 8.490795, 16.847735], [5.69742, 5.920472, 17.715637], [7.598523, 7.659433, 18.619804], [7.597423, 5.093437, 19.436751], [7.597544, 5.931221, 0.835306], [1.896733, 7.659593, 1.735532], [1.897415, 5.096104, 2.60282], [7.596213, 6.822061, 3.266097], [7.597278, 4.264967, 4.451751], [7.599557, 6.79518, 13.831878], [1.896167, 8.520136, 13.203679], [5.695354, 5.934444, 12.294178], [7.594319, 7.682586, 11.39735], [7.595951, 5.107938, 10.623342], [5.695712, 6.805064, 9.74146], [7.601315, 8.513253, 8.860364], [7.595762, 5.937271, 8.079037], [1.896196, 7.661901, 7.180054], [5.695947, 5.108918, 6.277968], [7.597462, 6.830711, 5.636566]]}}, {"cell": "Σ5(210) tilt boundary with one Al", "site": "in place of one Rh, 0.0 Å from site 4, 12 neighbours at 2.54–2.83 Å and the next at 3.68", "energy_from_the_grain_eV": -0.18, "k_mesh": [4, 4, 2], "energy_eV": -558659.2953591468, "stress_GPa": [[2.7771, -0.0004, 0.0012], [-0.0004, 3.1398, -0.0161], [0.0012, -0.0161, -0.3705]], "total_site_moment_bohr_magnetons": 0.0, "start_made_by": "relaxation in the learned potential PET-OMat", "start_angstrom": {"symbols": ["Rh", "Rh", "Rh", "Rh", "Rh", "Rh", "Rh", "Rh", "Rh", "Rh", "Rh", "Rh", "Rh", "Rh", "Rh", "Rh", "Rh", "Rh", "Rh", "Rh", "Rh", "Rh", "Rh", "Rh", "Rh", "Rh", "Rh", "Rh", "Rh", "Rh", "Rh", "Rh", "Rh", "Rh", "Rh", "Rh", "Rh", "Rh", "Rh", "Rh", "Rh", "Rh", "Rh", "Rh", "Rh", "Rh", "Rh", "Rh", "Rh", "Rh", "Rh", "Rh", "Rh", "Rh", "Rh", "Rh", "Rh", "Rh", "Rh", "Rh", "Rh", "Rh", "Rh", "Rh", "Rh", "Rh", "Rh", "Rh", "Rh", "Rh", "Rh", "Rh", "Rh", "Al", "Rh", "Rh", "Rh", "Rh", "Rh", "Rh", "Rh", "Rh", "Rh", "Rh", "Rh", "Rh", "Rh", "Rh"], "cell": [[7.5994, 0.0, 0.0], [0.0, 8.496387, 0.0], [1.89985, 0.849639, 19.427952]], "positions": [[7.595973, 0.846162, 15.005912], [1.895478, 2.530744, 16.201084], [7.597905, 4.258376, 16.842351], [7.597818, 1.69986, 17.724485], [1.898394, 3.428545, 18.629164], [9.494851, 0.86039, 19.438363], [1.898348, 1.67774, 0.850333], [3.792693, 3.419522, 1.739752], [3.798101, 0.853498, 2.607142], [1.898507, 2.570751, 3.268913], [1.897719, 8.540272, 4.460956], [1.895127, 2.524264, 13.827137], [3.795469, 4.243324, 13.193818], [7.595442, 1.698187, 12.278773], [1.894461, 3.420822, 11.388102], [1.895785, 0.849868, 10.61611], [7.594852, 2.549548, 9.731977], [1.895533, 4.249339, 8.845833], [1.895458, 1.677442, 8.075678], [3.798037, 3.402491, 7.185169], [7.593831, 0.857809, 6.276213], [1.895679, 2.581255, 5.640792], [1.89423, 5.0867, 15.005067], [3.798546, 6.804177, 16.191189], [1.898016, 8.503792, 16.851568], [1.898171, 5.948407, 17.715544], [3.798035, 7.665469, 18.655331], [3.798411, 5.121604, 19.440845], [3.794241, 5.946635, 0.837411], [5.698106, 7.671073, 1.754602], [5.698827, 5.117924, 2.595085], [3.781761, 6.841635, 3.25134], [3.799201, 4.258913, 4.4436], [3.794557, 6.760722, 13.827105], [5.693893, 8.492909, 13.196951], [1.894988, 5.946565, 12.276776], [3.794803, 7.668459, 11.393287], [3.794851, 5.098703, 10.613702], [1.895446, 6.797727, 9.730293], [3.796352, 8.495846, 8.847707], [3.797092, 5.92614, 8.073246], [5.695971, 7.648177, 7.1762], [1.8956, 5.104837, 6.262873], [3.787704, 6.827438, 5.629686], [3.795614, 0.849288, 15.014587], [5.700869, 2.531724, 16.200895], [3.797974, 4.263717, 16.856208], [3.798325, 1.692267, 17.732327], [5.698327, 3.428634, 18.629722], [5.701047, 0.86061, 19.437879], [5.697779, 1.696655, 0.842029], [7.603998, 3.41848, 1.738993], [7.598294, 0.853762, 2.608268], [5.697909, 2.606894, 3.264124], [5.695619, 8.518362, 4.457162], [5.694753, 2.523542, 13.82695], [7.594668, 4.245518, 13.193482], [3.794963, 1.698996, 12.278907], [5.695304, 3.421488, 11.388466], [5.694128, 0.849813, 10.619045], [3.79489, 2.54968, 9.732046], [5.695304, 4.25, 8.845887], [5.695373, 1.679214, 8.081871], [7.593493, 3.402572, 7.184743], [3.797093, 0.857773, 6.276357], [5.695006, 2.564375, 5.636914], [5.697017, 5.0867, 15.006487], [7.598097, 6.785003, 16.192834], [5.698398, 8.504112, 16.850991], [5.698572, 5.948396, 17.715472], [7.59776, 7.665369, 18.624411], [7.59816, 5.100813, 19.439032], [7.601148, 5.94655, 0.837278], [1.898339, 7.688039, 1.752568], [1.898122, 5.102014, 2.608633], [7.615134, 6.842368, 3.250779], [7.593532, 4.258641, 4.443751], [7.595095, 6.771316, 13.823891], [1.896683, 8.493276, 13.196923], [5.695772, 5.946865, 12.277245], [7.594696, 7.66958, 11.387614], [7.594865, 5.098952, 10.613195], [5.69445, 6.798394, 9.730296], [7.594263, 8.495842, 8.847819], [7.593502, 5.92609, 8.072702], [1.896074, 7.647847, 7.184755], [5.695748, 5.106225, 6.257074], [7.602962, 6.827611, 5.628924]]}, "relaxed_by_dft_angstrom": {"symbols": ["Rh", "Rh", "Rh", "Rh", "Rh", "Rh", "Rh", "Rh", "Rh", "Rh", "Rh", "Rh", "Rh", "Rh", "Rh", "Rh", "Rh", "Rh", "Rh", "Rh", "Rh", "Rh", "Rh", "Rh", "Rh", "Rh", "Rh", "Rh", "Rh", "Rh", "Rh", "Rh", "Rh", "Rh", "Rh", "Rh", "Rh", "Rh", "Rh", "Rh", "Rh", "Rh", "Rh", "Rh", "Rh", "Rh", "Rh", "Rh", "Rh", "Rh", "Rh", "Rh", "Rh", "Rh", "Rh", "Rh", "Rh", "Rh", "Rh", "Rh", "Rh", "Rh", "Rh", "Rh", "Rh", "Rh", "Rh", "Rh", "Rh", "Rh", "Rh", "Rh", "Rh", "Al", "Rh", "Rh", "Rh", "Rh", "Rh", "Rh", "Rh", "Rh", "Rh", "Rh", "Rh", "Rh", "Rh", "Rh"], "cell": [[7.5994, 0.0, 0.0], [0.0, 8.496387, 0.0], [1.89985, 0.849639, 19.427952]], "positions": [[7.596569, 0.847287, 15.002597], [1.896659, 2.5356, 16.203574], [7.596775, 4.25879, 16.834762], [7.596961, 1.700767, 17.720884], [1.900785, 3.434086, 18.632622], [9.494893, 0.86247, 19.443431], [1.897349, 1.677516, 0.84928], [3.791287, 3.425806, 1.744318], [3.803143, 0.855467, 2.602853], [1.897739, 2.566243, 3.270398], [1.896874, 8.531838, 4.471944], [1.894447, 2.51977, 13.828364], [3.79574, 4.238444, 13.192551], [7.596117, 1.695087, 12.279327], [1.89561, 3.417436, 11.388146], [1.896375, 0.846505, 10.615854], [7.596241, 2.547433, 9.730276], [1.896171, 4.245936, 8.84508], [1.896534, 1.673321, 8.073886], [3.797559, 3.402144, 7.181359], [7.590575, 0.854733, 6.270472], [1.896334, 2.580481, 5.640664], [1.893764, 5.082889, 15.00507], [3.797432, 6.808979, 16.188096], [1.895626, 8.504242, 16.855924], [1.896673, 5.952811, 17.715019], [3.797472, 7.672928, 18.660144], [3.797407, 5.126585, 19.442008], [3.790271, 5.949325, 0.836906], [5.697239, 7.676391, 1.748255], [5.697151, 5.123592, 2.589781], [3.781352, 6.851971, 3.25087], [3.804742, 4.25882, 4.441365], [3.795413, 6.754091, 13.826402], [5.692969, 8.489919, 13.197031], [1.89476, 5.942976, 12.279065], [3.795795, 7.665616, 11.393264], [3.79556, 5.096187, 10.615495], [1.896629, 6.797607, 9.728332], [3.797131, 8.492665, 8.845352], [3.798474, 5.922168, 8.076055], [5.696082, 7.647442, 7.16859], [1.896229, 5.103946, 6.2629], [3.782919, 6.818708, 5.630228], [3.795876, 0.848706, 15.019285], [5.698703, 2.53584, 16.20324], [3.79737, 4.267169, 16.861715], [3.797617, 1.692348, 17.730606], [5.693892, 3.434193, 18.632589], [5.699341, 0.862413, 19.443634], [5.697197, 1.704691, 0.840972], [7.603088, 3.425658, 1.744677], [7.591315, 0.855083, 2.602614], [5.697065, 2.618883, 3.266359], [5.697183, 8.523184, 4.444399], [5.696303, 2.51912, 13.82864], [7.595672, 4.243697, 13.192757], [3.794929, 1.695704, 12.28171], [5.695841, 3.417363, 11.389807], [5.695151, 0.847152, 10.620671], [3.795316, 2.548092, 9.730951], [5.69577, 4.246377, 8.846206], [5.695844, 1.674132, 8.081321], [7.594456, 3.402268, 7.180467], [3.801719, 0.854188, 6.27066], [5.695867, 2.563535, 5.639232], [5.698691, 5.083836, 15.00393], [7.597531, 6.79074, 16.194366], [5.698941, 8.504223, 16.855747], [5.69792, 5.953214, 17.715179], [7.597066, 7.664663, 18.626566], [7.597047, 5.094814, 19.434802], [7.604249, 5.949453, 0.836954], [1.897486, 7.703158, 1.769676], [1.897355, 5.102859, 2.609145], [7.613079, 6.85105, 3.250959], [7.588746, 4.258458, 4.441681], [7.595365, 6.769132, 13.824985], [1.89898, 8.489805, 13.1984], [5.696801, 5.943145, 12.279627], [7.595709, 7.666406, 11.387931], [7.595593, 5.096167, 10.613348], [5.69529, 6.797876, 9.728124], [7.594772, 8.493174, 8.845709], [7.593507, 5.921401, 8.075551], [1.896401, 7.652219, 7.174599], [5.696391, 5.10458, 6.258253], [7.609118, 6.820247, 5.630161]]}}, {"cell": "Σ5(210) tilt boundary with one Al", "site": "interstitial, 11 neighbours at 2.32–3.15 Å and the next at 3.75", "energy_from_the_grain_eV": 0.175, "k_mesh": [4, 4, 2], "energy_eV": -565074.1087112811, "stress_GPa": [[0.6383, 0.0004, 0.0064], [0.0004, 1.2064, 0.0806], [0.0064, 0.0806, -3.7626]], "total_site_moment_bohr_magnetons": 0.0, "start_made_by": "relaxation in the learned potential PET-OMat", "start_angstrom": {"symbols": ["Rh", "Rh", "Rh", "Rh", "Rh", "Rh", "Rh", "Rh", "Rh", "Rh", "Rh", "Rh", "Rh", "Rh", "Rh", "Rh", "Rh", "Rh", "Rh", "Rh", "Rh", "Rh", "Rh", "Rh", "Rh", "Rh", "Rh", "Rh", "Rh", "Rh", "Rh", "Rh", "Rh", "Rh", "Rh", "Rh", "Rh", "Rh", "Rh", "Rh", "Rh", "Rh", "Rh", "Rh", "Rh", "Rh", "Rh", "Rh", "Rh", "Rh", "Rh", "Rh", "Rh", "Rh", "Rh", "Rh", "Rh", "Rh", "Rh", "Rh", "Rh", "Rh", "Rh", "Rh", "Rh", "Rh", "Rh", "Rh", "Rh", "Rh", "Rh", "Rh", "Rh", "Rh", "Rh", "Rh", "Rh", "Rh", "Rh", "Rh", "Rh", "Rh", "Rh", "Rh", "Rh", "Rh", "Rh", "Rh", "Al"], "cell": [[7.5994, 0.0, 0.0], [0.0, 8.496387, 0.0], [1.89985, 0.849639, 19.427952]], "positions": [[7.577335, 0.840763, 15.01094], [1.896036, 2.527477, 16.204369], [7.587393, 4.255122, 16.887032], [7.588014, 1.721963, 17.765803], [1.896519, 3.434486, 18.645955], [9.49591, 0.894823, 19.558328], [1.898045, 1.716156, 0.866598], [3.796929, 3.439239, 1.754096], [3.79676, 0.88142, 2.63657], [1.903452, 2.607048, 3.274161], [1.898956, 8.515416, 4.459906], [1.895432, 2.492044, 13.812601], [3.806498, 4.21751, 13.161178], [7.588331, 1.696519, 12.23358], [1.894672, 3.407306, 11.367665], [1.894709, 0.860469, 10.509398], [7.59276, 2.544364, 9.699854], [1.89474, 4.239217, 8.828145], [1.894822, 1.674337, 8.03212], [3.797882, 3.396579, 7.167516], [7.593326, 0.852278, 6.252351], [1.895042, 2.576196, 5.62736], [1.893678, 4.980287, 14.994731], [3.918797, 6.777347, 16.231459], [1.895526, 8.574997, 17.066223], [1.896932, 5.950456, 17.712338], [3.80327, 7.681889, 18.674501], [3.779923, 5.122538, 19.474308], [3.796081, 5.95704, 0.881318], [5.693988, 7.688003, 1.774616], [5.699819, 5.126017, 2.633835], [3.796853, 6.853907, 3.282819], [3.796188, 4.272156, 4.450434], [3.890628, 6.732089, 13.788597], [5.694127, 8.489592, 13.143617], [1.895329, 5.922819, 12.28019], [3.799401, 7.656362, 11.345003], [3.779275, 5.085314, 10.585095], [1.894587, 6.786085, 9.710757], [3.797266, 8.4889, 8.819174], [3.789838, 5.914535, 8.056289], [5.695636, 7.64226, 7.166901], [1.894446, 5.099564, 6.260502], [3.793357, 6.811844, 5.638108], [3.811942, 0.840869, 15.011074], [5.696068, 2.543216, 16.198975], [3.804331, 4.254633, 16.887236], [3.80452, 1.722163, 17.765052], [5.696218, 3.418888, 18.653234], [5.696305, 0.878921, 19.484566], [5.694527, 1.716811, 0.868274], [7.596331, 3.436093, 1.76438], [7.596373, 0.884245, 2.665442], [5.689829, 2.610074, 3.276945], [5.692171, 8.516112, 4.456308], [5.69461, 2.501342, 13.812979], [7.582982, 4.217471, 13.161637], [3.801392, 1.696822, 12.233597], [5.694207, 3.399451, 11.359898], [5.694316, 0.841953, 10.580796], [3.795819, 2.544084, 9.699532], [5.694994, 4.24268, 8.829748], [5.694683, 1.671258, 8.054666], [7.592223, 3.396219, 7.167261], [3.796202, 0.851527, 6.253329], [5.694391, 2.567108, 5.631462], [5.694752, 5.086763, 15.010789], [7.473537, 6.777538, 16.231204], [5.695407, 8.532721, 16.916531], [5.695963, 5.917698, 17.845517], [7.588897, 7.681706, 18.67454], [7.612876, 5.122394, 19.474125], [7.596296, 5.957654, 0.854879], [1.899359, 7.68781, 1.775125], [1.893705, 5.125558, 2.634458], [7.59598, 6.843444, 3.277132], [7.594473, 4.268739, 4.454159], [7.499048, 6.732377, 13.78817], [1.894645, 8.535637, 12.982934], [5.694662, 5.90628, 12.166729], [7.589406, 7.656822, 11.344546], [7.609681, 5.085405, 10.584772], [5.69455, 6.787987, 9.690722], [7.592088, 8.489113, 8.819114], [7.599426, 5.915215, 8.054211], [1.894791, 7.642318, 7.16907], [5.695394, 5.099219, 6.260056], [7.595794, 6.816053, 5.632645], [1.895933, 7.454296, 15.035041]]}, "relaxed_by_dft_angstrom": {"symbols": ["Rh", "Rh", "Rh", "Rh", "Rh", "Rh", "Rh", "Rh", "Rh", "Rh", "Rh", "Rh", "Rh", "Rh", "Rh", "Rh", "Rh", "Rh", "Rh", "Rh", "Rh", "Rh", "Rh", "Rh", "Rh", "Rh", "Rh", "Rh", "Rh", "Rh", "Rh", "Rh", "Rh", "Rh", "Rh", "Rh", "Rh", "Rh", "Rh", "Rh", "Rh", "Rh", "Rh", "Rh", "Rh", "Rh", "Rh", "Rh", "Rh", "Rh", "Rh", "Rh", "Rh", "Rh", "Rh", "Rh", "Rh", "Rh", "Rh", "Rh", "Rh", "Rh", "Rh", "Rh", "Rh", "Rh", "Rh", "Rh", "Rh", "Rh", "Rh", "Rh", "Rh", "Rh", "Rh", "Rh", "Rh", "Rh", "Rh", "Rh", "Rh", "Rh", "Rh", "Rh", "Rh", "Rh", "Rh", "Rh", "Al"], "cell": [[7.5994, 0.0, 0.0], [0.0, 8.496387, 0.0], [1.89985, 0.849639, 19.427952]], "positions": [[7.56946, 0.842694, 15.011937], [1.895976, 2.531865, 16.204625], [7.591587, 4.25109, 16.890509], [7.587754, 1.718279, 17.76375], [1.895922, 3.435497, 18.644642], [9.495126, 0.891786, 19.557701], [1.895349, 1.71643, 0.86556], [3.795725, 3.442095, 1.753474], [3.795921, 0.883241, 2.637849], [1.903165, 2.610402, 3.274926], [1.900778, 8.515931, 4.458808], [1.894906, 2.496331, 13.814737], [3.801194, 4.213454, 13.157639], [7.588551, 1.693689, 12.23879], [1.895269, 3.405704, 11.366151], [1.895072, 0.853663, 10.513563], [7.595071, 2.543796, 9.699945], [1.895315, 4.238468, 8.826047], [1.895296, 1.67591, 8.029784], [3.798742, 3.397613, 7.165102], [7.59257, 0.851651, 6.245697], [1.895388, 2.575241, 5.628076], [1.895202, 4.980927, 14.992441], [3.919484, 6.773305, 16.232919], [1.895801, 8.578999, 17.061026], [1.896049, 5.958465, 17.718414], [3.803494, 7.684491, 18.675404], [3.77931, 5.122873, 19.475855], [3.795624, 5.956607, 0.880701], [5.692735, 7.690908, 1.776318], [5.699173, 5.127277, 2.63592], [3.796161, 6.853972, 3.281924], [3.795056, 4.273348, 4.451492], [3.892386, 6.728442, 13.787602], [5.694793, 8.488571, 13.140155], [1.89517, 5.930665, 12.274964], [3.800702, 7.656198, 11.34298], [3.779052, 5.084767, 10.585263], [1.895104, 6.786356, 9.707784], [3.797034, 8.48891, 8.816536], [3.791512, 5.913475, 8.056222], [5.695886, 7.643175, 7.165836], [1.894656, 5.098395, 6.256638], [3.794116, 6.811075, 5.638364], [3.820509, 0.842636, 15.013346], [5.695891, 2.545903, 16.200151], [3.799442, 4.251378, 16.889915], [3.803768, 1.718078, 17.76344], [5.695965, 3.421093, 18.651357], [5.696013, 0.880654, 19.486863], [5.696491, 1.717607, 0.868245], [7.5958, 3.436218, 1.762926], [7.595979, 0.888307, 2.672327], [5.689017, 2.61267, 3.277481], [5.690584, 8.515002, 4.454567], [5.694788, 2.506359, 13.813706], [7.589026, 4.213861, 13.156703], [3.800969, 1.693808, 12.238969], [5.694641, 3.400386, 11.360865], [5.694752, 0.8433, 10.581619], [3.794825, 2.543631, 9.699616], [5.695117, 4.2425, 8.830662], [5.695199, 1.669915, 8.055464], [7.591484, 3.397101, 7.165183], [3.797805, 0.850049, 6.249402], [5.694822, 2.568399, 5.631076], [5.695165, 5.081889, 15.010744], [7.472042, 6.772207, 16.232943], [5.695954, 8.528499, 16.919328], [5.695566, 5.913775, 17.836065], [7.587973, 7.68462, 18.675709], [7.612053, 5.123027, 19.476371], [7.595848, 5.956377, 0.856717], [1.899134, 7.69094, 1.775821], [1.892955, 5.126907, 2.635785], [7.595654, 6.847543, 3.277953], [7.596241, 4.269913, 4.453131], [7.497365, 6.729148, 13.787668], [1.895351, 8.538624, 12.991175], [5.694854, 5.901071, 12.178423], [7.588838, 7.656229, 11.343074], [7.610602, 5.084639, 10.585013], [5.695102, 6.787819, 9.691578], [7.593194, 8.489491, 8.81594], [7.598669, 5.913747, 8.055208], [1.894477, 7.644119, 7.165659], [5.695685, 5.099835, 6.258274], [7.595822, 6.813695, 5.633328], [1.895539, 7.450422, 15.035344]]}}, {"cell": "clean Σ9(221) tilt boundary", "k_mesh": [4, 4, 2], "energy_eV": -615856.3910071611, "stress_GPa": [[0.2942, -0.0, -0.0], [-0.0, -0.4854, -0.0], [-0.0, -0.0, -0.7075]], "total_site_moment_bohr_magnetons": 0.0, "start_made_by": "relaxation in the learned potential PET-OMat", "start_angstrom": {"symbols": ["Rh", "Rh", "Rh", "Rh", "Rh", "Rh", "Rh", "Rh", "Rh", "Rh", "Rh", "Rh", "Rh", "Rh", "Rh", "Rh", "Rh", "Rh", "Rh", "Rh", "Rh", "Rh", "Rh", "Rh", "Rh", "Rh", "Rh", "Rh", "Rh", "Rh", "Rh", "Rh", "Rh", "Rh", "Rh", "Rh", "Rh", "Rh", "Rh", "Rh", "Rh", "Rh", "Rh", "Rh", "Rh", "Rh", "Rh", "Rh", "Rh", "Rh", "Rh", "Rh", "Rh", "Rh", "Rh", "Rh", "Rh", "Rh", "Rh", "Rh", "Rh", "Rh", "Rh", "Rh", "Rh", "Rh", "Rh", "Rh", "Rh", "Rh", "Rh", "Rh", "Rh", "Rh", "Rh", "Rh", "Rh", "Rh", "Rh", "Rh", "Rh", "Rh", "Rh", "Rh", "Rh", "Rh", "Rh", "Rh", "Rh", "Rh", "Rh", "Rh", "Rh", "Rh", "Rh", "Rh"], "cell": [[8.060381, -0.0, -0.0], [-0.0, 8.060381, -0.0], [0.0, 0.0, 20.782022]], "positions": [[3.3586, 7.579174, 16.051456], [4.701997, 1.852554, 16.621307], [3.3586, 4.03587, 17.299337], [4.701997, 6.291034, 17.965432], [3.3586, 0.482644, 18.555604], [4.701997, 2.700612, 19.188815], [3.3586, 4.92499, 19.835748], [4.701997, 7.198304, 20.455529], [0.671807, 1.362302, 0.320441], [2.015203, 3.58027, 0.953652], [0.671807, 5.832261, 1.543824], [2.015203, 0.027043, 2.209919], [0.671807, 2.21036, 2.887949], [2.015203, 4.54412, 3.4578], [0.671807, 6.694467, 4.010562], [2.015203, 2.664277, 5.107683], [2.015203, 5.428828, 15.498694], [3.3586, 1.398637, 14.401573], [2.015203, 3.548984, 13.848811], [3.3586, 5.882744, 13.27896], [2.015203, 8.066061, 12.600929], [3.3586, 2.260843, 11.934835], [2.015203, 4.512834, 11.344663], [3.3586, 6.730802, 10.711452], [2.015203, 0.8948, 10.064519], [3.3586, 3.168114, 9.444737], [2.015203, 5.392493, 8.797804], [3.3586, 7.61046, 8.164593], [2.015203, 1.80207, 7.574421], [3.3586, 4.057234, 6.908327], [2.015203, 6.240551, 6.230296], [3.3586, 0.51393, 5.660445], [6.045394, 7.579174, 16.051456], [7.388791, 1.852554, 16.621307], [6.045394, 4.03587, 17.299337], [7.388791, 6.291034, 17.965432], [6.045394, 0.482644, 18.555604], [7.388791, 2.700612, 19.188815], [6.045394, 4.92499, 19.835748], [7.388791, 7.198304, 20.455529], [3.3586, 1.362302, 0.320441], [4.701997, 3.58027, 0.953652], [3.3586, 5.832261, 1.543824], [4.701997, 0.027043, 2.209919], [3.3586, 2.21036, 2.887949], [4.701997, 4.54412, 3.4578], [3.3586, 6.694467, 4.010562], [4.701997, 2.664277, 5.107683], [4.701997, 5.428828, 15.498694], [6.045394, 1.398637, 14.401573], [4.701997, 3.548984, 13.848811], [6.045394, 5.882744, 13.27896], [4.701997, 8.066061, 12.600929], [6.045394, 2.260843, 11.934835], [4.701997, 4.512834, 11.344663], [6.045394, 6.730802, 10.711452], [4.701997, 0.8948, 10.064519], [6.045394, 3.168114, 9.444737], [4.701997, 5.392493, 8.797804], [6.045394, 7.61046, 8.164593], [4.701997, 1.80207, 7.574421], [6.045394, 4.057234, 6.908327], [4.701997, 6.240551, 6.230296], [6.045394, 0.51393, 5.660445], [0.671807, 7.579174, 16.051456], [2.015203, 1.852554, 16.621307], [0.671807, 4.03587, 17.299337], [2.015203, 6.291034, 17.965432], [0.671807, 0.482644, 18.555604], [2.015203, 2.700612, 19.188815], [0.671807, 4.92499, 19.835748], [2.015203, 7.198304, 20.455529], [6.045394, 1.362302, 0.320441], [7.388791, 3.58027, 0.953652], [6.045394, 5.832261, 1.543824], [7.388791, 0.027043, 2.209919], [6.045394, 2.21036, 2.887949], [7.388791, 4.54412, 3.4578], [6.045394, 6.694467, 4.010562], [7.388791, 2.664277, 5.107683], [7.388791, 5.428828, 15.498694], [0.671807, 1.398637, 14.401573], [7.388791, 3.548984, 13.848811], [0.671807, 5.882744, 13.27896], [7.388791, 8.066061, 12.600929], [0.671807, 2.260843, 11.934835], [7.388791, 4.512834, 11.344663], [0.671807, 6.730802, 10.711452], [7.388791, 0.8948, 10.064519], [0.671807, 3.168114, 9.444737], [7.388791, 5.392493, 8.797804], [0.671807, 7.61046, 8.164593], [7.388791, 1.80207, 7.574421], [0.671807, 4.057234, 6.908327], [7.388791, 6.240551, 6.230296], [0.671807, 0.51393, 5.660445]]}, "relaxed_by_dft_angstrom": {"symbols": ["Rh", "Rh", "Rh", "Rh", "Rh", "Rh", "Rh", "Rh", "Rh", "Rh", "Rh", "Rh", "Rh", "Rh", "Rh", "Rh", "Rh", "Rh", "Rh", "Rh", "Rh", "Rh", "Rh", "Rh", "Rh", "Rh", "Rh", "Rh", "Rh", "Rh", "Rh", "Rh", "Rh", "Rh", "Rh", "Rh", "Rh", "Rh", "Rh", "Rh", "Rh", "Rh", "Rh", "Rh", "Rh", "Rh", "Rh", "Rh", "Rh", "Rh", "Rh", "Rh", "Rh", "Rh", "Rh", "Rh", "Rh", "Rh", "Rh", "Rh", "Rh", "Rh", "Rh", "Rh", "Rh", "Rh", "Rh", "Rh", "Rh", "Rh", "Rh", "Rh", "Rh", "Rh", "Rh", "Rh", "Rh", "Rh", "Rh", "Rh", "Rh", "Rh", "Rh", "Rh", "Rh", "Rh", "Rh", "Rh", "Rh", "Rh", "Rh", "Rh", "Rh", "Rh", "Rh", "Rh"], "cell": [[8.060381, 0.0, 0.0], [0.0, 8.060381, 0.0], [0.0, 0.0, 20.782022]], "positions": [[3.3586, 7.581341, 16.048625], [4.701997, 1.863163, 16.630248], [3.3586, 4.046292, 17.308897], [4.701997, 6.29341, 17.966564], [3.3586, 0.483321, 18.555436], [4.701997, 2.701338, 19.191984], [3.3586, 4.923671, 19.841101], [4.701997, 7.199623, 20.450177], [0.671807, 1.361575, 0.317271], [2.015203, 3.579593, 0.95382], [0.671807, 5.829884, 1.542692], [2.015203, 0.016621, 2.200359], [0.671807, 2.199751, 2.879008], [2.015203, 4.541954, 3.460631], [0.671807, 6.699629, 4.013869], [2.015203, 2.669439, 5.104376], [2.015203, 5.423666, 15.495387], [3.3586, 1.393475, 14.40488], [2.015203, 3.551151, 13.851642], [3.3586, 5.893353, 13.270019], [2.015203, 8.076483, 12.59137], [3.3586, 2.26322, 11.933703], [2.015203, 4.513511, 11.344831], [3.3586, 6.731529, 10.708282], [2.015203, 0.893481, 10.059166], [3.3586, 3.169433, 9.45009], [2.015203, 5.391766, 8.800973], [3.3586, 7.609784, 8.164425], [2.015203, 1.799694, 7.575553], [3.3586, 4.046812, 6.917886], [2.015203, 6.229941, 6.239237], [3.3586, 0.511763, 5.657614], [6.045394, 7.581341, 16.048625], [7.388791, 1.863163, 16.630248], [6.045394, 4.046292, 17.308897], [7.388791, 6.29341, 17.966564], [6.045394, 0.483321, 18.555436], [7.388791, 2.701338, 19.191984], [6.045394, 4.923671, 19.841101], [7.388791, 7.199623, 20.450177], [3.3586, 1.361575, 0.317271], [4.701997, 3.579593, 0.95382], [3.3586, 5.829884, 1.542692], [4.701997, 0.016621, 2.200359], [3.3586, 2.199751, 2.879008], [4.701997, 4.541954, 3.460631], [3.3586, 6.699629, 4.013869], [4.701997, 2.669439, 5.104376], [4.701997, 5.423666, 15.495387], [6.045394, 1.393475, 14.40488], [4.701997, 3.551151, 13.851642], [6.045394, 5.893353, 13.270019], [4.701997, 8.076483, 12.59137], [6.045394, 2.26322, 11.933703], [4.701997, 4.513511, 11.344831], [6.045394, 6.731529, 10.708282], [4.701997, 0.893481, 10.059166], [6.045394, 3.169433, 9.45009], [4.701997, 5.391766, 8.800973], [6.045394, 7.609784, 8.164425], [4.701997, 1.799694, 7.575553], [6.045394, 4.046812, 6.917886], [4.701997, 6.229941, 6.239237], [6.045394, 0.511763, 5.657614], [0.671807, 7.581341, 16.048625], [2.015203, 1.863163, 16.630248], [0.671807, 4.046292, 17.308897], [2.015203, 6.29341, 17.966564], [0.671807, 0.483321, 18.555436], [2.015203, 2.701338, 19.191984], [0.671807, 4.923671, 19.841101], [2.015203, 7.199623, 20.450177], [6.045394, 1.361575, 0.317271], [7.388791, 3.579593, 0.95382], [6.045394, 5.829884, 1.542692], [7.388791, 0.016621, 2.200359], [6.045394, 2.199751, 2.879008], [7.388791, 4.541954, 3.460631], [6.045394, 6.699629, 4.013869], [7.388791, 2.669439, 5.104376], [7.388791, 5.423666, 15.495387], [0.671807, 1.393475, 14.40488], [7.388791, 3.551151, 13.851642], [0.671807, 5.893353, 13.270019], [7.388791, 8.076483, 12.59137], [0.671807, 2.26322, 11.933703], [7.388791, 4.513511, 11.344831], [0.671807, 6.731529, 10.708282], [7.388791, 0.893481, 10.059166], [0.671807, 3.169433, 9.45009], [7.388791, 5.391766, 8.800973], [0.671807, 7.609784, 8.164425], [7.388791, 1.799694, 7.575553], [0.671807, 4.046812, 6.917886], [7.388791, 6.229941, 6.239237], [0.671807, 0.511763, 5.657614]]}}, {"cell": "Σ9(221) tilt boundary with one Al", "site": "in place of one Rh, 0.0 Å from site 1, with like sites only 2.69 Å apart, 10 neighbours at 2.47–2.69 Å and the next at 3.69", "energy_from_the_grain_eV": 0.051, "k_mesh": [4, 4, 2], "energy_eV": -609983.4823921047, "stress_GPa": [[0.2326, -0.0, 0.0], [-0.0, -0.4609, 0.0694], [0.0, 0.0694, -0.1255]], "total_site_moment_bohr_magnetons": 0.0, "start_made_by": "relaxation in the learned potential PET-OMat", "start_angstrom": {"symbols": ["Rh", "Rh", "Rh", "Rh", "Rh", "Rh", "Rh", "Rh", "Rh", "Rh", "Rh", "Rh", "Rh", "Rh", "Rh", "Rh", "Al", "Rh", "Rh", "Rh", "Rh", "Rh", "Rh", "Rh", "Rh", "Rh", "Rh", "Rh", "Rh", "Rh", "Rh", "Rh", "Rh", "Rh", "Rh", "Rh", "Rh", "Rh", "Rh", "Rh", "Rh", "Rh", "Rh", "Rh", "Rh", "Rh", "Rh", "Rh", "Rh", "Rh", "Rh", "Rh", "Rh", "Rh", "Rh", "Rh", "Rh", "Rh", "Rh", "Rh", "Rh", "Rh", "Rh", "Rh", "Rh", "Rh", "Rh", "Rh", "Rh", "Rh", "Rh", "Rh", "Rh", "Rh", "Rh", "Rh", "Rh", "Rh", "Rh", "Rh", "Rh", "Rh", "Rh", "Rh", "Rh", "Rh", "Rh", "Rh", "Rh", "Rh", "Rh", "Rh", "Rh", "Rh", "Rh", "Rh"], "cell": [[8.060381, 0.0, 0.0], [0.0, 8.060381, 0.0], [0.0, 0.0, 20.782022]], "positions": [[3.358067, 7.554548, 16.027567], [4.707164, 1.86395, 16.633434], [3.35253, 4.055177, 17.293437], [4.701201, 6.288794, 17.960393], [3.357615, 0.482384, 18.5436], [4.701358, 2.69767, 19.204802], [3.359092, 4.920229, 19.835598], [4.701793, 7.199505, 20.448114], [0.673159, 1.364886, 0.322313], [2.016148, 3.582754, 0.950034], [0.671599, 5.830766, 1.544257], [2.016148, 0.013653, 2.188113], [0.673389, 2.201672, 2.881347], [2.016148, 4.546139, 3.462695], [0.674142, 6.706758, 4.017966], [2.016148, 2.671085, 5.107595], [2.016148, 5.421212, 15.509483], [3.365751, 1.38925, 14.405513], [2.016148, 3.551276, 13.902047], [3.353178, 5.919385, 13.328659], [2.016148, 8.087114, 12.591643], [3.361164, 2.270434, 11.935384], [2.016148, 4.5335, 11.398659], [3.358632, 6.73958, 10.713626], [2.016148, 0.904289, 10.066268], [3.356178, 3.183836, 9.46096], [2.016148, 5.397863, 8.813562], [3.359727, 7.616985, 8.174252], [2.016148, 1.809122, 7.583158], [3.358655, 4.05254, 6.923934], [2.016148, 6.235523, 6.246354], [3.35948, 0.514522, 5.670345], [6.046338, 7.57546, 16.040915], [7.385512, 1.86395, 16.633434], [6.046338, 4.022464, 17.309902], [7.391475, 6.288794, 17.960393], [6.046338, 0.480883, 18.550207], [7.391319, 2.69767, 19.204802], [6.046338, 4.921915, 19.842582], [7.390883, 7.199505, 20.448114], [3.359136, 1.364886, 0.322313], [4.701763, 3.582752, 0.960298], [3.360696, 5.830766, 1.544257], [4.705526, 0.021185, 2.198643], [3.358906, 2.201672, 2.881347], [4.702857, 4.547857, 3.466173], [3.358153, 6.706758, 4.017966], [4.702513, 2.671568, 5.108851], [4.719936, 5.414828, 15.510336], [6.046338, 1.401503, 14.410205], [4.698361, 3.557648, 13.852584], [6.046338, 5.903628, 13.276828], [4.706316, 8.08351, 12.594508], [6.046338, 2.279963, 11.944085], [4.701764, 4.526217, 11.356154], [6.046338, 6.73861, 10.710084], [4.700977, 0.906489, 10.071481], [6.046338, 3.181975, 9.459834], [4.702051, 5.399235, 8.805934], [6.046338, 7.619894, 8.175912], [4.70365, 1.810327, 7.585444], [6.046338, 4.052766, 6.922065], [4.703089, 6.235683, 6.243162], [6.046338, 0.51606, 5.67149], [0.674228, 7.554548, 16.027567], [2.016148, 1.853986, 16.615375], [0.679765, 4.055177, 17.293437], [2.016148, 6.303021, 17.96945], [0.67468, 0.482384, 18.5436], [2.016148, 2.698585, 19.179519], [0.673203, 4.920229, 19.835598], [2.016148, 7.203913, 20.455774], [6.046338, 1.369669, 0.305088], [7.390913, 3.582752, 0.960298], [6.046338, 5.832928, 1.544452], [7.38715, 0.021185, 2.198643], [6.046338, 2.203003, 2.881563], [7.389819, 4.547857, 3.466173], [6.046338, 6.708962, 4.016032], [7.390163, 2.671568, 5.108851], [7.37274, 5.414828, 15.510336], [0.666544, 1.38925, 14.405513], [7.394315, 3.557648, 13.852584], [0.679117, 5.919385, 13.328659], [7.38636, 8.08351, 12.594508], [0.671132, 2.270434, 11.935384], [7.390912, 4.526217, 11.356154], [0.673663, 6.73958, 10.713626], [7.391699, 0.906489, 10.071481], [0.676117, 3.183836, 9.46096], [7.390625, 5.399235, 8.805934], [0.672569, 7.616985, 8.174252], [7.389026, 1.810327, 7.585444], [0.67364, 4.05254, 6.923934], [7.389587, 6.235683, 6.243162], [0.672815, 0.514522, 5.670345]]}, "relaxed_by_dft_angstrom": {"symbols": ["Rh", "Rh", "Rh", "Rh", "Rh", "Rh", "Rh", "Rh", "Rh", "Rh", "Rh", "Rh", "Rh", "Rh", "Rh", "Rh", "Al", "Rh", "Rh", "Rh", "Rh", "Rh", "Rh", "Rh", "Rh", "Rh", "Rh", "Rh", "Rh", "Rh", "Rh", "Rh", "Rh", "Rh", "Rh", "Rh", "Rh", "Rh", "Rh", "Rh", "Rh", "Rh", "Rh", "Rh", "Rh", "Rh", "Rh", "Rh", "Rh", "Rh", "Rh", "Rh", "Rh", "Rh", "Rh", "Rh", "Rh", "Rh", "Rh", "Rh", "Rh", "Rh", "Rh", "Rh", "Rh", "Rh", "Rh", "Rh", "Rh", "Rh", "Rh", "Rh", "Rh", "Rh", "Rh", "Rh", "Rh", "Rh", "Rh", "Rh", "Rh", "Rh", "Rh", "Rh", "Rh", "Rh", "Rh", "Rh", "Rh", "Rh", "Rh", "Rh", "Rh", "Rh", "Rh", "Rh"], "cell": [[8.060381, 0.0, 0.0], [0.0, 8.060381, 0.0], [0.0, 0.0, 20.782022]], "positions": [[3.366296, 7.56655, 16.038523], [4.714754, 1.866111, 16.631827], [3.351054, 4.054012, 17.278657], [4.700213, 6.285982, 17.958737], [3.356096, 0.486861, 18.544875], [4.702464, 2.695768, 19.202842], [3.358861, 4.91973, 19.829144], [4.700686, 7.200203, 20.44706], [0.67352, 1.364865, 0.319991], [2.016148, 3.583192, 0.943139], [0.671064, 5.829397, 1.541875], [2.016148, 0.015215, 2.194341], [0.673788, 2.200283, 2.883073], [2.016148, 4.542377, 3.454667], [0.6753, 6.702983, 4.018791], [2.016148, 2.676423, 5.110384], [2.016148, 5.457215, 15.502778], [3.367685, 1.391305, 14.404099], [2.016148, 3.547764, 13.938871], [3.350679, 5.908254, 13.316382], [2.016148, 8.079977, 12.600074], [3.362011, 2.269223, 11.937738], [2.016148, 4.52342, 11.39824], [3.359056, 6.736171, 10.719451], [2.016148, 0.902735, 10.072486], [3.356061, 3.182164, 9.462061], [2.016148, 5.398098, 8.818571], [3.358451, 7.616633, 8.172486], [2.016148, 1.807334, 7.586429], [3.359209, 4.056124, 6.925134], [2.016148, 6.238805, 6.249915], [3.358601, 0.517541, 5.667171], [6.046338, 7.570126, 16.033856], [7.377922, 1.866111, 16.631827], [6.046338, 4.033753, 17.317045], [7.392463, 6.285982, 17.958737], [6.046338, 0.479989, 18.546059], [7.390213, 2.695768, 19.202842], [6.046338, 4.923552, 19.842336], [7.39199, 7.200203, 20.44706], [3.358775, 1.364865, 0.319991], [4.70096, 3.582748, 0.961105], [3.361231, 5.829397, 1.541875], [4.705782, 0.021703, 2.197464], [3.358507, 2.200283, 2.883073], [4.70308, 4.547107, 3.464916], [3.356995, 6.702983, 4.018791], [4.702629, 2.674713, 5.110213], [4.705494, 5.415633, 15.508231], [6.046338, 1.401369, 14.411556], [4.703952, 3.554668, 13.845263], [6.046338, 5.904149, 13.289472], [4.704981, 8.079509, 12.598432], [6.046338, 2.274051, 11.943057], [4.701649, 4.521733, 11.354738], [6.046338, 6.734979, 10.716971], [4.699517, 0.90366, 10.071647], [6.046338, 3.178746, 9.459315], [4.701839, 5.39969, 8.808542], [6.046338, 7.62112, 8.178902], [4.70466, 1.810341, 7.584842], [6.046338, 4.057865, 6.923073], [4.703007, 6.237148, 6.243112], [6.046338, 0.517169, 5.671011], [0.665999, 7.56655, 16.038523], [2.016148, 1.857614, 16.612579], [0.681242, 4.054012, 17.278657], [2.016148, 6.305722, 17.963032], [0.676199, 0.486861, 18.544875], [2.016148, 2.700042, 19.174942], [0.673434, 4.91973, 19.829144], [2.016148, 7.203144, 20.45894], [6.046338, 1.366551, 0.305663], [7.391716, 3.582748, 0.961105], [6.046338, 5.831905, 1.543349], [7.386895, 0.021703, 2.197464], [6.046338, 2.202279, 2.885409], [7.389596, 4.547107, 3.464916], [6.046338, 6.708758, 4.015813], [7.390047, 2.674713, 5.110213], [7.387182, 5.415633, 15.508231], [0.66461, 1.391305, 14.404099], [7.388724, 3.554668, 13.845263], [0.681616, 5.908254, 13.316382], [7.387695, 8.079509, 12.598432], [0.670285, 2.269223, 11.937738], [7.391027, 4.521733, 11.354738], [0.673239, 6.736171, 10.719451], [7.39316, 0.90366, 10.071647], [0.676234, 3.182164, 9.462061], [7.390837, 5.39969, 8.808542], [0.673844, 7.616633, 8.172486], [7.388016, 1.810341, 7.584842], [0.673086, 4.056124, 6.925134], [7.38967, 6.237148, 6.243112], [0.673695, 0.517541, 5.667171]]}}, {"cell": "Σ9(221) tilt boundary with one Al", "site": "in place of one Rh, 0.0 Å from site 4, with like sites only 2.69 Å apart, 11 neighbours at 2.62–2.71 Å and the next at 3.70", "energy_from_the_grain_eV": 0.054, "k_mesh": [4, 4, 2], "energy_eV": -609983.4828212451, "stress_GPa": [[0.2108, -0.0, -0.0], [-0.0, -0.4896, -0.1763], [-0.0, -0.1763, -0.5997]], "total_site_moment_bohr_magnetons": 0.0, "start_made_by": "relaxation in the learned potential PET-OMat", "start_angstrom": {"symbols": ["Rh", "Rh", "Rh", "Rh", "Rh", "Rh", "Rh", "Rh", "Rh", "Rh", "Rh", "Rh", "Rh", "Rh", "Rh", "Rh", "Rh", "Rh", "Rh", "Rh", "Rh", "Rh", "Rh", "Rh", "Rh", "Rh", "Rh", "Rh", "Rh", "Rh", "Rh", "Rh", "Rh", "Rh", "Rh", "Rh", "Rh", "Rh", "Rh", "Rh", "Rh", "Rh", "Rh", "Rh", "Rh", "Rh", "Rh", "Rh", "Rh", "Rh", "Rh", "Rh", "Rh", "Rh", "Rh", "Rh", "Rh", "Rh", "Rh", "Rh", "Rh", "Rh", "Rh", "Rh", "Rh", "Rh", "Al", "Rh", "Rh", "Rh", "Rh", "Rh", "Rh", "Rh", "Rh", "Rh", "Rh", "Rh", "Rh", "Rh", "Rh", "Rh", "Rh", "Rh", "Rh", "Rh", "Rh", "Rh", "Rh", "Rh", "Rh", "Rh", "Rh", "Rh", "Rh", "Rh"], "cell": [[8.060381, 0.0, 0.0], [0.0, 8.060381, 0.0], [0.0, 0.0, 20.782022]], "positions": [[3.363222, 7.590189, 16.069377], [4.702941, 1.900636, 16.62206], [3.357031, 4.071319, 17.310683], [4.702941, 6.309852, 17.97649], [3.361851, 0.516454, 18.560546], [4.702941, 2.712257, 19.1869], [3.358279, 4.94016, 19.842283], [4.702941, 7.218096, 20.451196], [0.672751, 1.384487, 0.317646], [2.013444, 3.603641, 0.955826], [0.672751, 5.852847, 1.564492], [2.015998, 0.041308, 2.209683], [0.672751, 2.226994, 2.873709], [2.018483, 4.558108, 3.480946], [0.672751, 6.716889, 4.01342], [2.015317, 2.658728, 5.106362], [2.000862, 5.451812, 15.494638], [3.361512, 1.374512, 14.408732], [2.013646, 3.533339, 13.876104], [3.35772, 5.863193, 13.258079], [2.01686, 8.058675, 12.59569], [3.360025, 2.250762, 11.944976], [2.015177, 4.493336, 11.348936], [3.360099, 6.716123, 10.711474], [2.016355, 0.881432, 10.066396], [3.360231, 3.156944, 9.457379], [2.01601, 5.378718, 8.803165], [3.359629, 7.597009, 8.170028], [2.016285, 1.789424, 7.582359], [3.359467, 4.035251, 6.922237], [2.016391, 6.217314, 6.236601], [3.35999, 0.506406, 5.672451], [6.04266, 7.590189, 16.069377], [7.398845, 1.882762, 16.632559], [6.048851, 4.071319, 17.310683], [7.394858, 6.306434, 17.978345], [6.044031, 0.516454, 18.560546], [7.396969, 2.738261, 19.187826], [6.047603, 4.94016, 19.842283], [7.392208, 7.222795, 20.456484], [3.35925, 1.384062, 0.326512], [4.702941, 3.601147, 0.956399], [3.358173, 5.846859, 1.547505], [4.702941, 0.042667, 2.189296], [3.359717, 2.22381, 2.880599], [4.702941, 4.558498, 3.475152], [3.362856, 6.720598, 4.012722], [4.702941, 2.660559, 5.106508], [4.702941, 5.460476, 15.49688], [6.04437, 1.374512, 14.408732], [4.702941, 3.542782, 13.883808], [6.048163, 5.863193, 13.258079], [4.702941, 8.058215, 12.594323], [6.045858, 2.250762, 11.944976], [4.702941, 4.496572, 11.352581], [6.045783, 6.716123, 10.711474], [4.702941, 0.881739, 10.066917], [6.045651, 3.156944, 9.457379], [4.702941, 5.378685, 8.802942], [6.046254, 7.597009, 8.170028], [4.702941, 1.790137, 7.583474], [6.046415, 4.035251, 6.922237], [4.702941, 6.216345, 6.23541], [6.045892, 0.506406, 5.672451], [0.672751, 7.59654, 16.078099], [2.007037, 1.882762, 16.632559], [0.672751, 4.058548, 17.274698], [2.011024, 6.306434, 17.978345], [0.672751, 0.514236, 18.561081], [2.008913, 2.738261, 19.187826], [0.672751, 4.946339, 19.839475], [2.013675, 7.222795, 20.456484], [6.046632, 1.384062, 0.326512], [7.392439, 3.603641, 0.955826], [6.047709, 5.846859, 1.547505], [7.389884, 0.041308, 2.209683], [6.046165, 2.22381, 2.880599], [7.387399, 4.558108, 3.480946], [6.043027, 6.720598, 4.012722], [7.390565, 2.658728, 5.106362], [7.40502, 5.451812, 15.494638], [0.672751, 1.369595, 14.406163], [7.392236, 3.533339, 13.876104], [0.672751, 5.869929, 13.262401], [7.389022, 8.058675, 12.59569], [0.672751, 2.249268, 11.943235], [7.390705, 4.493336, 11.348936], [0.672751, 6.716368, 10.709808], [7.389527, 0.881432, 10.066396], [0.672751, 3.156141, 9.455215], [7.389873, 5.378718, 8.803165], [0.672751, 7.597166, 8.170035], [7.389597, 1.789424, 7.582359], [0.672751, 4.035181, 6.92186], [7.389491, 6.217314, 6.236601], [0.672751, 0.504393, 5.672438]]}, "relaxed_by_dft_angstrom": {"symbols": ["Rh", "Rh", "Rh", "Rh", "Rh", "Rh", "Rh", "Rh", "Rh", "Rh", "Rh", "Rh", "Rh", "Rh", "Rh", "Rh", "Rh", "Rh", "Rh", "Rh", "Rh", "Rh", "Rh", "Rh", "Rh", "Rh", "Rh", "Rh", "Rh", "Rh", "Rh", "Rh", "Rh", "Rh", "Rh", "Rh", "Rh", "Rh", "Rh", "Rh", "Rh", "Rh", "Rh", "Rh", "Rh", "Rh", "Rh", "Rh", "Rh", "Rh", "Rh", "Rh", "Rh", "Rh", "Rh", "Rh", "Rh", "Rh", "Rh", "Rh", "Rh", "Rh", "Rh", "Rh", "Rh", "Rh", "Al", "Rh", "Rh", "Rh", "Rh", "Rh", "Rh", "Rh", "Rh", "Rh", "Rh", "Rh", "Rh", "Rh", "Rh", "Rh", "Rh", "Rh", "Rh", "Rh", "Rh", "Rh", "Rh", "Rh", "Rh", "Rh", "Rh", "Rh", "Rh", "Rh"], "cell": [[8.060381, 0.0, 0.0], [0.0, 8.060381, 0.0], [0.0, 0.0, 20.782022]], "positions": [[3.367028, 7.586339, 16.066781], [4.702941, 1.899656, 16.621374], [3.353471, 4.069336, 17.315847], [4.702941, 6.307522, 17.971405], [3.364604, 0.513994, 18.559934], [4.702941, 2.70656, 19.18431], [3.357746, 4.938765, 19.837571], [4.702941, 7.213936, 20.451925], [0.672751, 1.381027, 0.321131], [2.01144, 3.601138, 0.95286], [0.672751, 5.852695, 1.57108], [2.015532, 0.039371, 2.211535], [0.672751, 2.230557, 2.874667], [2.019221, 4.55562, 3.475591], [0.672751, 6.715356, 4.015185], [2.01526, 2.662776, 5.10813], [1.994292, 5.445858, 15.498226], [3.361778, 1.382114, 14.411044], [2.014446, 3.536753, 13.867247], [3.357057, 5.866576, 13.264396], [2.017738, 8.060869, 12.599013], [3.361828, 2.250158, 11.943397], [2.01524, 4.49651, 11.349342], [3.359154, 6.718212, 10.715661], [2.016506, 0.882831, 10.066679], [3.360453, 3.158383, 9.456838], [2.016364, 5.380519, 8.805208], [3.358897, 7.598872, 8.170394], [2.015992, 1.789239, 7.582649], [3.358692, 4.038597, 6.923639], [2.016903, 6.218552, 6.236962], [3.359898, 0.510015, 5.667905], [6.038854, 7.586339, 16.066781], [7.40417, 1.87891, 16.632379], [6.052411, 4.069336, 17.315847], [7.394362, 6.309258, 17.975169], [6.041278, 0.513994, 18.559934], [7.398975, 2.735306, 19.183793], [6.048137, 4.938765, 19.837571], [7.393481, 7.220755, 20.455086], [3.361521, 1.37858, 0.329206], [4.702941, 3.598497, 0.954098], [3.356982, 5.844227, 1.545376], [4.702941, 0.041086, 2.194328], [3.357924, 2.223641, 2.882141], [4.702941, 4.555979, 3.468279], [3.365447, 6.71683, 4.013517], [4.702941, 2.667867, 5.108923], [4.702941, 5.447317, 15.5018], [6.044104, 1.382114, 14.411044], [4.702941, 3.542175, 13.874971], [6.048826, 5.866576, 13.264396], [4.702941, 8.057238, 12.600589], [6.044055, 2.250158, 11.943397], [4.702941, 4.500768, 11.353343], [6.046729, 6.718212, 10.715661], [4.702941, 0.880012, 10.066029], [6.045429, 3.158383, 9.456838], [4.702941, 5.380634, 8.805948], [6.046985, 7.598872, 8.170394], [4.702941, 1.79081, 7.583655], [6.04719, 4.038597, 6.923639], [4.702941, 6.219718, 6.239618], [6.045985, 0.510015, 5.667905], [0.672751, 7.593365, 16.064931], [2.001713, 1.87891, 16.632379], [0.672751, 4.053386, 17.276617], [2.01152, 6.309258, 17.975169], [0.672751, 0.513519, 18.559005], [2.006907, 2.735306, 19.183793], [0.672751, 4.947525, 19.83518], [2.012401, 7.220755, 20.455086], [6.044361, 1.37858, 0.329206], [7.394442, 3.601138, 0.95286], [6.0489, 5.844227, 1.545376], [7.390351, 0.039371, 2.211535], [6.047958, 2.223641, 2.882141], [7.386661, 4.55562, 3.475591], [6.040435, 6.71683, 4.013517], [7.390623, 2.662776, 5.10813], [7.41159, 5.445858, 15.498226], [0.672751, 1.380343, 14.405301], [7.391437, 3.536753, 13.867247], [0.672751, 5.880207, 13.271408], [7.388144, 8.060869, 12.599013], [0.672751, 2.24939, 11.943498], [7.390643, 4.49651, 11.349342], [0.672751, 6.717892, 10.712428], [7.389376, 0.882831, 10.066679], [0.672751, 3.156876, 9.454993], [7.389518, 5.380519, 8.805208], [0.672751, 7.598355, 8.172775], [7.38989, 1.789239, 7.582649], [0.672751, 4.038585, 6.922686], [7.388979, 6.218552, 6.236962], [0.672751, 0.5064, 5.670601]]}}, {"cell": "Σ9(221) tilt boundary with one Al", "site": "in place of one Rh, 0.0 Å from site 2, with like sites only 2.69 Å apart, 10 neighbours at 2.48–2.78 Å and the next at 3.30", "energy_from_the_grain_eV": 0.065, "k_mesh": [4, 4, 2], "energy_eV": -609983.4726425514, "stress_GPa": [[0.3885, -0.0, -0.0], [-0.0, -0.5122, -0.1475], [-0.0, -0.1475, -0.7529]], "total_site_moment_bohr_magnetons": 0.0, "start_made_by": "relaxation in the learned potential PET-OMat", "start_angstrom": {"symbols": ["Rh", "Rh", "Rh", "Rh", "Rh", "Rh", "Rh", "Rh", "Rh", "Rh", "Rh", "Rh", "Rh", "Rh", "Rh", "Rh", "Rh", "Rh", "Rh", "Rh", "Rh", "Rh", "Rh", "Rh", "Rh", "Rh", "Rh", "Rh", "Rh", "Rh", "Rh", "Rh", "Rh", "Rh", "Rh", "Rh", "Rh", "Rh", "Rh", "Rh", "Rh", "Rh", "Rh", "Rh", "Rh", "Rh", "Rh", "Rh", "Rh", "Rh", "Rh", "Rh", "Rh", "Rh", "Rh", "Rh", "Rh", "Rh", "Rh", "Rh", "Rh", "Rh", "Rh", "Rh", "Al", "Rh", "Rh", "Rh", "Rh", "Rh", "Rh", "Rh", "Rh", "Rh", "Rh", "Rh", "Rh", "Rh", "Rh", "Rh", "Rh", "Rh", "Rh", "Rh", "Rh", "Rh", "Rh", "Rh", "Rh", "Rh", "Rh", "Rh", "Rh", "Rh", "Rh", "Rh"], "cell": [[8.060381, 0.0, 0.0], [0.0, 8.060381, 0.0], [0.0, 0.0, 20.782022]], "positions": [[3.347716, 7.591136, 16.059637], [4.702941, 1.871226, 16.628144], [3.359802, 4.068865, 17.316038], [4.702941, 6.292448, 17.965387], [3.358478, 0.493574, 18.554596], [4.702941, 2.709835, 19.191735], [3.364038, 4.932565, 19.858782], [4.702941, 7.212233, 20.451648], [0.672751, 1.385834, 0.340273], [2.016443, 3.596945, 0.96304], [0.672751, 5.844396, 1.546602], [2.017873, 0.029814, 2.207819], [0.672751, 2.214373, 2.873641], [2.01589, 4.55487, 3.475743], [0.672751, 6.712952, 4.017017], [2.015414, 2.662455, 5.105336], [1.99004, 5.439845, 15.496976], [3.355078, 1.394115, 14.405872], [2.014823, 3.551262, 13.845985], [3.354746, 5.8821, 13.279806], [2.014732, 8.064518, 12.602493], [3.361949, 2.257285, 11.9371], [2.018368, 4.505361, 11.342203], [3.359693, 6.724583, 10.712053], [2.015156, 0.887783, 10.069015], [3.360017, 3.163325, 9.453218], [2.016508, 5.38605, 8.802256], [3.359428, 7.603591, 8.169621], [2.016312, 1.795108, 7.582092], [3.360115, 4.041328, 6.920603], [2.015913, 6.222738, 6.239003], [3.359456, 0.508999, 5.670291], [6.058166, 7.591136, 16.059637], [7.378523, 1.882589, 16.628039], [6.04608, 4.068865, 17.316038], [7.396452, 6.308199, 17.97919], [6.047404, 0.493574, 18.554596], [7.391686, 2.714662, 19.194059], [6.041844, 4.932565, 19.858782], [7.393498, 7.219541, 20.454241], [3.358136, 1.375574, 0.320257], [4.702941, 3.600697, 0.948656], [3.358787, 5.845716, 1.552197], [4.702941, 0.031546, 2.204304], [3.36219, 2.215493, 2.878035], [4.702941, 4.55145, 3.471167], [3.360685, 6.712252, 4.018397], [4.702941, 2.663102, 5.10617], [4.702941, 5.44001, 15.500336], [6.050804, 1.394115, 14.405872], [4.702941, 3.547617, 13.86365], [6.051136, 5.8821, 13.279806], [4.702941, 8.06425, 12.598939], [6.043933, 2.257285, 11.9371], [4.702941, 4.506818, 11.349886], [6.04619, 6.724583, 10.712053], [4.702941, 0.886518, 10.065965], [6.045865, 3.163325, 9.453218], [4.702941, 5.385887, 8.804837], [6.046455, 7.603591, 8.169621], [4.702941, 1.794705, 7.58141], [6.045767, 4.041328, 6.920603], [4.702941, 6.22412, 6.241756], [6.046426, 0.508999, 5.670291], [0.672751, 7.586418, 16.065891], [2.02736, 1.882589, 16.628039], [0.672751, 4.071421, 17.317598], [2.009431, 6.308199, 17.97919], [0.672751, 0.495637, 18.537884], [2.014196, 2.714662, 19.194059], [0.672751, 4.936393, 19.844456], [2.012384, 7.219541, 20.454241], [6.047746, 1.375574, 0.320257], [7.389439, 3.596945, 0.96304], [6.047095, 5.845716, 1.552197], [7.388009, 0.029814, 2.207819], [6.043692, 2.215493, 2.878035], [7.389993, 4.55487, 3.475743], [6.045198, 6.712252, 4.018397], [7.390468, 2.662455, 5.105336], [7.415842, 5.439845, 15.496976], [0.672751, 1.378009, 14.431094], [7.391059, 3.551262, 13.845985], [0.672751, 5.872563, 13.250906], [7.39115, 8.064518, 12.602493], [0.672751, 2.257577, 11.945539], [7.387515, 4.505361, 11.342203], [0.672751, 6.726284, 10.70919], [7.390727, 0.887783, 10.069015], [0.672751, 3.162238, 9.455311], [7.389375, 5.38605, 8.802256], [0.672751, 7.604071, 8.168534], [7.38957, 1.795108, 7.582092], [0.672751, 4.039377, 6.922922], [7.389969, 6.222738, 6.239003], [0.672751, 0.508561, 5.670281]]}, "relaxed_by_dft_angstrom": {"symbols": ["Rh", "Rh", "Rh", "Rh", "Rh", "Rh", "Rh", "Rh", "Rh", "Rh", "Rh", "Rh", "Rh", "Rh", "Rh", "Rh", "Rh", "Rh", "Rh", "Rh", "Rh", "Rh", "Rh", "Rh", "Rh", "Rh", "Rh", "Rh", "Rh", "Rh", "Rh", "Rh", "Rh", "Rh", "Rh", "Rh", "Rh", "Rh", "Rh", "Rh", "Rh", "Rh", "Rh", "Rh", "Rh", "Rh", "Rh", "Rh", "Rh", "Rh", "Rh", "Rh", "Rh", "Rh", "Rh", "Rh", "Rh", "Rh", "Rh", "Rh", "Rh", "Rh", "Rh", "Rh", "Al", "Rh", "Rh", "Rh", "Rh", "Rh", "Rh", "Rh", "Rh", "Rh", "Rh", "Rh", "Rh", "Rh", "Rh", "Rh", "Rh", "Rh", "Rh", "Rh", "Rh", "Rh", "Rh", "Rh", "Rh", "Rh", "Rh", "Rh", "Rh", "Rh", "Rh", "Rh"], "cell": [[8.060381, 0.0, 0.0], [0.0, 8.060381, 0.0], [0.0, 0.0, 20.782022]], "positions": [[3.344242, 7.596088, 16.059449], [4.702941, 1.876183, 16.621729], [3.36188, 4.067971, 17.317228], [4.702941, 6.296958, 17.964725], [3.355576, 0.491528, 18.555551], [4.702941, 2.703276, 19.191074], [3.367285, 4.930637, 19.855089], [4.702941, 7.209587, 20.451224], [0.672751, 1.38649, 0.3392], [2.015983, 3.595043, 0.962075], [0.672751, 5.844783, 1.543591], [2.017778, 0.029602, 2.209116], [0.672751, 2.210379, 2.877501], [2.015112, 4.553163, 3.467036], [0.672751, 6.707602, 4.017903], [2.016623, 2.668802, 5.105724], [1.991703, 5.438901, 15.500836], [3.363517, 1.397818, 14.400171], [2.018866, 3.550515, 13.850526], [3.355556, 5.882406, 13.279957], [2.01454, 8.065406, 12.605195], [3.362187, 2.257942, 11.932707], [2.018272, 4.506005, 11.341945], [3.360149, 6.727184, 10.711649], [2.013205, 0.890107, 10.070005], [3.361239, 3.164927, 9.453711], [2.015835, 5.389417, 8.803618], [3.359567, 7.606232, 8.167639], [2.016132, 1.796455, 7.581547], [3.359774, 4.045504, 6.922229], [2.015067, 6.22734, 6.242148], [3.359944, 0.512036, 5.665805], [6.06164, 7.596088, 16.059449], [7.378611, 1.877282, 16.620994], [6.044003, 4.067971, 17.317228], [7.397354, 6.303723, 17.982567], [6.050306, 0.491528, 18.555551], [7.390017, 2.713546, 19.193939], [6.038598, 4.930637, 19.855089], [7.395118, 7.215924, 20.454195], [3.357294, 1.372588, 0.320396], [4.702941, 3.594401, 0.952533], [3.359994, 5.845539, 1.551345], [4.702941, 0.031807, 2.205221], [3.36313, 2.214607, 2.882372], [4.702941, 4.54881, 3.468805], [3.359855, 6.708402, 4.019312], [4.702941, 2.668749, 5.110489], [4.702941, 5.443523, 15.501985], [6.042365, 1.397818, 14.400171], [4.702941, 3.550346, 13.864657], [6.050326, 5.882406, 13.279957], [4.702941, 8.061779, 12.599911], [6.043695, 2.257942, 11.932707], [4.702941, 4.509805, 11.352846], [6.045733, 6.727184, 10.711649], [4.702941, 0.886885, 10.065347], [6.044643, 3.164927, 9.453711], [4.702941, 5.388322, 8.805743], [6.046315, 7.606232, 8.167639], [4.702941, 1.795434, 7.581293], [6.046108, 4.045504, 6.922229], [4.702941, 6.2269, 6.240945], [6.045938, 0.512036, 5.665805], [0.672751, 7.573001, 16.077099], [2.027271, 1.877282, 16.620994], [0.672751, 4.060569, 17.308069], [2.008528, 6.303723, 17.982567], [0.672751, 0.498018, 18.535586], [2.015865, 2.713546, 19.193939], [0.672751, 4.932857, 19.843879], [2.010764, 7.215924, 20.454195], [6.048589, 1.372588, 0.320396], [7.389899, 3.595043, 0.962075], [6.045889, 5.845539, 1.551345], [7.388104, 0.029602, 2.209116], [6.042752, 2.214607, 2.882372], [7.39077, 4.553163, 3.467036], [6.046028, 6.708402, 4.019312], [7.38926, 2.668802, 5.105724], [7.414179, 5.438901, 15.500836], [0.672751, 1.373894, 14.433453], [7.387017, 3.550515, 13.850526], [0.672751, 5.865613, 13.25301], [7.391343, 8.065406, 12.605195], [0.672751, 2.259695, 11.951019], [7.38761, 4.506005, 11.341945], [0.672751, 6.726757, 10.713526], [7.392677, 0.890107, 10.070005], [0.672751, 3.163541, 9.454122], [7.390047, 5.389417, 8.803618], [0.672751, 7.606933, 8.171205], [7.38975, 1.796455, 7.581547], [0.672751, 4.043253, 6.922618], [7.390815, 6.22734, 6.242148], [0.672751, 0.511619, 5.666657]]}}, {"cell": "clean Σ5(100) twist boundary", "k_mesh": [4, 4, 2], "energy_eV": -641516.1895458375, "stress_GPa": [[0.8023, 0.0, -0.0], [0.0, 0.8023, -0.0], [-0.0, -0.0, -0.1472]], "total_site_moment_bohr_magnetons": 0.0, "start_made_by": "relaxation in the learned potential PET-OMat", "start_angstrom": {"symbols": ["Rh", "Rh", "Rh", "Rh", "Rh", "Rh", "Rh", "Rh", "Rh", "Rh", "Rh", "Rh", "Rh", "Rh", "Rh", "Rh", "Rh", "Rh", "Rh", "Rh", "Rh", "Rh", "Rh", "Rh", "Rh", "Rh", "Rh", "Rh", "Rh", "Rh", "Rh", "Rh", "Rh", "Rh", "Rh", "Rh", "Rh", "Rh", "Rh", "Rh", "Rh", "Rh", "Rh", "Rh", "Rh", "Rh", "Rh", "Rh", "Rh", "Rh", "Rh", "Rh", "Rh", "Rh", "Rh", "Rh", "Rh", "Rh", "Rh", "Rh", "Rh", "Rh", "Rh", "Rh", "Rh", "Rh", "Rh", "Rh", "Rh", "Rh", "Rh", "Rh", "Rh", "Rh", "Rh", "Rh", "Rh", "Rh", "Rh", "Rh", "Rh", "Rh", "Rh", "Rh", "Rh", "Rh", "Rh", "Rh", "Rh", "Rh", "Rh", "Rh", "Rh", "Rh", "Rh", "Rh", "Rh", "Rh", "Rh", "Rh"], "cell": [[8.060381, -2.686794, 0.0], [2.686794, 8.060381, 0.0], [0.0, 0.0, 19.503282]], "positions": [[8.083359, 2.701958, 15.791338], [2.668111, 2.695696, 15.791338], [2.692072, 5.36479, 15.791338], [8.062528, -2.67476, 15.519738], [8.059397, 0.032864, 15.791338], [9.422802, 4.045449, 17.599945], [4.035563, 4.025347, 17.599945], [6.715907, 1.372307, 17.599945], [1.328668, 1.352205, 17.599945], [1.345544, 4.042224, 17.627482], [0.002148, 0.012033, 0.010569], [8.048191, 0.004111, 0.010569], [8.054606, 2.713164, 0.010569], [2.696864, 2.68449, 0.010569], [2.703279, 5.393543, 0.010569], [1.328668, 1.352205, 1.924476], [1.345544, 4.042224, 1.896938], [9.422802, 4.045449, 1.924476], [4.035563, 4.025347, 1.924476], [6.715907, 1.372307, 1.924476], [2.668111, 2.695696, 3.733082], [2.692072, 5.36479, 3.733082], [5.375735, 2.698827, 4.004682], [8.059397, 0.032864, 3.733082], [8.083359, 2.701958, 3.733082], [2.972624, 6.206444, 13.484723], [7.778846, -0.80879, 13.484723], [7.241705, 2.98251, 13.484723], [9.405925, 1.35543, 13.756323], [3.509765, 2.415144, 13.484723], [7.537876, 1.098317, 11.676117], [1.602657, 2.174174, 11.676117], [9.148812, 3.22348, 11.676117], [3.213594, 4.299337, 11.676117], [5.375735, 2.698827, 11.64858], [9.405925, 1.35543, 9.76221], [3.480039, 2.423431, 9.76221], [2.964337, 6.176718, 9.76221], [7.787133, -0.779064, 9.76221], [7.271431, 2.974223, 9.76221], [3.213594, 4.299337, 7.848304], [8.062528, -2.67476, 7.875841], [7.537876, 1.098317, 7.848304], [1.602657, 2.174174, 7.848304], [9.148812, 3.22348, 7.848304], [7.778846, -0.80879, 6.039697], [7.241705, 2.98251, 6.039697], [9.405925, 1.35543, 5.768097], [3.509765, 2.415144, 6.039697], [2.972624, 6.206444, 6.039697], [2.709772, 0.015165, 15.791338], [8.041698, 5.382489, 15.791338], [5.378866, -0.008797, 15.791338], [5.375735, 2.698827, 15.519738], [5.372603, 5.406451, 15.791338], [4.049214, 1.358655, 17.599945], [6.722357, -1.34824, 17.599945], [4.029113, 6.745894, 17.599945], [6.702255, 4.038999, 17.599945], [4.032338, -1.331364, 17.627482], [5.375735, 2.698827, 0.010569], [5.361397, 5.377698, 0.010569], [2.681018, 0.026371, 0.010569], [8.070451, 5.371283, 0.010569], [5.390072, 0.019956, 0.010569], [6.702255, 4.038999, 1.924476], [4.032338, -1.331364, 1.896938], [4.049214, 1.358655, 1.924476], [6.722357, -1.34824, 1.924476], [4.029113, 6.745894, 1.924476], [8.041698, 5.382489, 3.733082], [5.378866, -0.008797, 3.733082], [8.062528, -2.67476, 4.004682], [5.372603, 5.406451, 3.733082], [2.709772, 0.015165, 3.733082], [5.659418, 0.832857, 13.484723], [5.092052, 4.564797, 13.484723], [1.868117, 0.295716, 13.484723], [4.032338, -1.331364, 13.756323], [8.883352, 5.101938, 13.484723], [4.851082, 6.471904, 11.676117], [6.976245, 4.860968, 11.676117], [3.775225, 0.536686, 11.676117], [5.900388, -1.07425, 11.676117], [8.062528, -2.67476, 11.64858], [4.032338, -1.331364, 9.76221], [8.853626, 5.110225, 9.76221], [5.65113, 0.803131, 9.76221], [5.100339, 4.594523, 9.76221], [1.897844, 0.287429, 9.76221], [5.900388, -1.07425, 7.848304], [5.375735, 2.698827, 7.875841], [4.851082, 6.471904, 7.848304], [6.976245, 4.860968, 7.848304], [3.775225, 0.536686, 7.848304], [5.092052, 4.564797, 6.039697], [1.868117, 0.295716, 6.039697], [4.032338, -1.331364, 5.768097], [8.883352, 5.101938, 6.039697], [5.659418, 0.832857, 6.039697]]}, "relaxed_by_dft_angstrom": {"symbols": ["Rh", "Rh", "Rh", "Rh", "Rh", "Rh", "Rh", "Rh", "Rh", "Rh", "Rh", "Rh", "Rh", "Rh", "Rh", "Rh", "Rh", "Rh", "Rh", "Rh", "Rh", "Rh", "Rh", "Rh", "Rh", "Rh", "Rh", "Rh", "Rh", "Rh", "Rh", "Rh", "Rh", "Rh", "Rh", "Rh", "Rh", "Rh", "Rh", "Rh", "Rh", "Rh", "Rh", "Rh", "Rh", "Rh", "Rh", "Rh", "Rh", "Rh", "Rh", "Rh", "Rh", "Rh", "Rh", "Rh", "Rh", "Rh", "Rh", "Rh", "Rh", "Rh", "Rh", "Rh", "Rh", "Rh", "Rh", "Rh", "Rh", "Rh", "Rh", "Rh", "Rh", "Rh", "Rh", "Rh", "Rh", "Rh", "Rh", "Rh", "Rh", "Rh", "Rh", "Rh", "Rh", "Rh", "Rh", "Rh", "Rh", "Rh", "Rh", "Rh", "Rh", "Rh", "Rh", "Rh", "Rh", "Rh", "Rh", "Rh"], "cell": [[8.060381, -2.686794, 0.0], [2.686794, 8.060381, 0.0], [0.0, 0.0, 19.503282]], "positions": [[8.09272, 2.694908, 15.78222], [2.65875, 2.702746, 15.78222], [2.685023, 5.35543, 15.78222], [8.062528, -2.674761, 15.528626], [8.066447, 0.042224, 15.78222], [9.417969, 4.045945, 17.601695], [4.03606, 4.030181, 17.601695], [6.71541, 1.367473, 17.601695], [1.333501, 1.351709, 17.601695], [1.345544, 4.042224, 17.639641], [0.002147, 0.012033, 0.010569], [8.04953, 7.3e-05, 0.010569], [8.050569, 2.711825, 0.010569], [2.700901, 2.685829, 0.010569], [2.701939, 5.397581, 0.010569], [1.333501, 1.351709, 1.922726], [1.345544, 4.042224, 1.884779], [9.417969, 4.045945, 1.922726], [4.03606, 4.030181, 1.922726], [6.71541, 1.367473, 1.922726], [2.65875, 2.702746, 3.7422], [2.685023, 5.35543, 3.7422], [5.375735, 2.698827, 3.995795], [8.066447, 0.042224, 3.7422], [8.09272, 2.694908, 3.7422], [2.9726, 6.218163, 13.493841], [7.778869, -0.820509, 13.493841], [7.229986, 2.982486, 13.493841], [9.405925, 1.35543, 13.747436], [3.521483, 2.415168, 13.493841], [7.535373, 1.094152, 11.674367], [1.606822, 2.171672, 11.674367], [9.144648, 3.225982, 11.674367], [3.216097, 4.303502, 11.674367], [5.375735, 2.698827, 11.63642], [9.405925, 1.35543, 9.76221], [3.477612, 2.426925, 9.76221], [2.960843, 6.174292, 9.76221], [7.790626, -0.776638, 9.76221], [7.273857, 2.970729, 9.76221], [3.216097, 4.303502, 7.850054], [8.062528, -2.674761, 7.888], [7.535373, 1.094152, 7.850054], [1.606822, 2.171672, 7.850054], [9.144648, 3.225982, 7.850054], [7.778869, -0.820509, 6.030579], [7.229986, 2.982486, 6.030579], [9.405925, 1.35543, 5.776985], [3.521483, 2.415168, 6.030579], [2.9726, 6.218163, 6.030579], [2.719132, 0.008115, 15.78222], [8.032337, 5.389539, 15.78222], [5.371816, -0.018158, 15.78222], [5.375735, 2.698827, 15.528626], [5.379654, 5.415812, 15.78222], [4.044381, 1.359152, 17.601695], [6.722853, -1.343407, 17.601695], [4.028616, 6.741061, 17.601695], [6.707088, 4.038502, 17.601695], [4.032338, -1.331364, 17.639641], [5.375735, 2.698827, 0.010569], [5.362737, 5.373661, 0.010569], [2.676981, 0.025032, 0.010569], [8.074489, 5.372622, 0.010569], [5.388733, 0.023993, 0.010569], [6.707088, 4.038502, 1.922726], [4.032338, -1.331364, 1.884779], [4.044381, 1.359152, 1.922726], [6.722853, -1.343407, 1.922726], [4.028616, 6.741061, 1.922726], [8.032337, 5.389539, 3.7422], [5.371816, -0.018158, 3.7422], [8.062528, -2.674761, 3.995795], [5.379654, 5.415812, 3.7422], [2.719132, 0.008115, 3.7422], [5.659394, 0.844576, 13.493841], [5.092076, 4.553078, 13.493841], [1.856399, 0.295693, 13.493841], [4.032338, -1.331364, 13.747436], [8.895071, 5.101961, 13.493841], [4.84858, 6.46774, 11.674367], [6.98041, 4.858465, 11.674367], [3.77106, 0.539189, 11.674367], [5.90289, -1.070086, 11.674367], [8.062528, -2.674761, 11.63642], [4.032338, -1.331364, 9.76221], [8.8512, 5.113719, 9.76221], [5.647637, 0.800705, 9.76221], [5.103833, 4.596949, 9.76221], [1.90027, 0.283935, 9.76221], [5.90289, -1.070086, 7.850054], [5.375735, 2.698827, 7.888], [4.84858, 6.46774, 7.850054], [6.98041, 4.858465, 7.850054], [3.77106, 0.539189, 7.850054], [5.092076, 4.553078, 6.030579], [1.856399, 0.295693, 6.030579], [4.032338, -1.331364, 5.776985], [8.895071, 5.101961, 6.030579], [5.659394, 0.844576, 6.030579]]}}, {"cell": "Σ5(100) twist boundary with one Al", "site": "in place of one Rh, 0.1 Å from site 1, with like sites only 2.46 Å apart, 10 neighbours at 2.44–2.74 Å and the next at 3.50", "energy_from_the_grain_eV": -0.155, "k_mesh": [4, 4, 2], "energy_eV": -635643.4897403029, "stress_GPa": [[0.7583, 0.0178, -0.1062], [0.0178, 0.9114, -0.2659], [-0.1062, -0.2659, 0.0839]], "total_site_moment_bohr_magnetons": 0.0, "start_made_by": "relaxation in the learned potential PET-OMat", "start_angstrom": {"symbols": ["Rh", "Rh", "Rh", "Rh", "Rh", "Rh", "Rh", "Rh", "Rh", "Rh", "Rh", "Rh", "Rh", "Rh", "Rh", "Rh", "Rh", "Rh", "Rh", "Rh", "Rh", "Rh", "Rh", "Rh", "Rh", "Rh", "Rh", "Rh", "Rh", "Rh", "Rh", "Rh", "Rh", "Rh", "Rh", "Rh", "Rh", "Rh", "Rh", "Rh", "Rh", "Rh", "Rh", "Rh", "Rh", "Rh", "Rh", "Rh", "Rh", "Rh", "Rh", "Rh", "Rh", "Rh", "Rh", "Rh", "Rh", "Rh", "Rh", "Rh", "Rh", "Rh", "Rh", "Rh", "Rh", "Rh", "Rh", "Rh", "Rh", "Rh", "Rh", "Rh", "Rh", "Rh", "Al", "Rh", "Rh", "Rh", "Rh", "Rh", "Rh", "Rh", "Rh", "Rh", "Rh", "Rh", "Rh", "Rh", "Rh", "Rh", "Rh", "Rh", "Rh", "Rh", "Rh", "Rh", "Rh", "Rh", "Rh", "Rh"], "cell": [[8.060381, -2.686794, 0.0], [2.686794, 8.060381, 0.0], [0.0, 0.0, 19.503282]], "positions": [[8.093197, 2.678787, 15.787968], [2.659058, 2.687742, 15.785139], [2.685649, 5.34634, 15.783292], [8.061825, -2.681232, 15.535806], [8.069039, 0.029296, 15.793488], [9.412743, 4.036615, 17.609852], [4.036959, 4.016546, 17.602639], [6.722113, 1.345152, 17.613727], [1.335607, 1.336796, 17.610452], [1.355208, 4.030777, 17.648457], [0.005604, -0.007009, 0.017623], [8.044773, -0.012497, 0.014537], [8.052186, 2.697097, 0.015675], [2.70358, 2.6632, 0.019104], [2.69378, 5.369995, 0.007451], [1.34141, 1.324207, 1.934424], [1.356975, 4.022884, 1.888169], [9.419186, 4.032471, 1.927916], [4.030482, 4.00849, 1.942597], [6.71229, 1.344773, 1.926594], [2.634356, 2.67133, 3.776817], [2.685915, 5.344062, 3.749778], [5.368686, 2.670116, 3.99184], [8.076904, 0.026987, 3.735819], [8.090298, 2.675177, 3.74105], [2.971836, 6.237224, 13.499793], [7.778042, -0.801255, 13.495987], [7.230782, 3.004421, 13.50208], [9.405327, 1.369167, 13.753092], [3.522373, 2.437283, 13.493939], [7.533242, 1.116404, 11.677917], [1.605968, 2.192995, 11.67812], [9.1463, 3.246414, 11.678832], [3.215283, 4.324385, 11.678177], [5.37745, 2.722962, 11.639343], [9.406089, 1.378676, 9.764291], [3.477572, 2.449368, 9.765674], [2.962154, 6.198995, 9.765714], [7.791468, -0.751951, 9.765979], [7.278209, 2.994939, 9.765936], [3.218483, 4.33166, 7.855391], [8.058765, -2.648191, 7.892319], [7.53293, 1.117064, 7.851062], [1.606131, 2.201121, 7.852846], [9.149282, 3.249874, 7.849977], [7.77395, -0.802994, 6.030139], [7.229203, 3.008648, 6.028566], [9.404405, 1.375754, 5.793714], [3.539122, 2.445824, 6.047752], [2.981698, 6.246987, 6.02429], [2.719912, -0.006925, 15.788505], [8.029892, 5.37476, 15.787614], [5.373924, -0.030143, 15.784015], [5.377209, 2.688861, 15.535018], [5.380891, 5.403316, 15.790888], [4.045328, 1.344128, 17.608865], [6.722958, -1.357293, 17.604901], [4.028014, 6.726831, 17.609703], [6.701293, 4.016801, 17.610772], [4.032771, -1.34734, 17.648722], [5.379778, 2.691539, 0.009711], [5.3568, 5.362101, 0.022758], [2.676814, 0.007856, 0.024981], [8.082013, 5.352094, 0.012632], [5.383916, 0.00944, 0.020817], [6.697905, 4.020433, 1.926908], [4.030847, -1.345121, 1.88685], [4.041152, 1.336622, 1.940374], [6.723523, -1.362125, 1.93035], [4.030925, 6.732306, 1.942656], [8.025162, 5.370993, 3.751144], [5.388106, -0.042956, 3.76174], [8.072699, -2.69384, 3.978146], [5.391404, 5.395746, 3.747736], [2.754464, -0.025977, 3.755555], [5.657439, 0.863289, 13.499457], [5.0911, 4.572506, 13.495364], [1.857413, 0.317783, 13.503033], [4.032824, -1.318955, 13.752782], [8.896181, 5.12348, 13.495559], [4.848715, 6.488848, 11.679365], [6.984265, 4.879917, 11.676476], [3.770853, 0.561188, 11.677763], [5.902413, -1.049439, 11.677982], [8.065091, -2.652258, 11.641623], [4.031937, -1.304864, 9.764421], [8.858076, 5.137088, 9.762999], [5.648167, 0.825921, 9.766982], [5.104575, 4.623818, 9.766657], [1.900827, 0.305833, 9.762652], [5.903083, -1.045611, 7.85206], [5.381202, 2.725875, 7.897076], [4.851251, 6.503172, 7.842078], [6.98463, 4.881698, 7.859129], [3.765769, 0.562942, 7.84764], [5.100369, 4.582402, 6.0479], [1.856229, 0.342599, 5.986834], [4.00312, -1.292976, 5.752582], [8.893497, 5.126832, 6.039255], [5.651369, 0.866999, 6.038673]]}, "relaxed_by_dft_angstrom": {"symbols": ["Rh", "Rh", "Rh", "Rh", "Rh", "Rh", "Rh", "Rh", "Rh", "Rh", "Rh", "Rh", "Rh", "Rh", "Rh", "Rh", "Rh", "Rh", "Rh", "Rh", "Rh", "Rh", "Rh", "Rh", "Rh", "Rh", "Rh", "Rh", "Rh", "Rh", "Rh", "Rh", "Rh", "Rh", "Rh", "Rh", "Rh", "Rh", "Rh", "Rh", "Rh", "Rh", "Rh", "Rh", "Rh", "Rh", "Rh", "Rh", "Rh", "Rh", "Rh", "Rh", "Rh", "Rh", "Rh", "Rh", "Rh", "Rh", "Rh", "Rh", "Rh", "Rh", "Rh", "Rh", "Rh", "Rh", "Rh", "Rh", "Rh", "Rh", "Rh", "Rh", "Rh", "Rh", "Al", "Rh", "Rh", "Rh", "Rh", "Rh", "Rh", "Rh", "Rh", "Rh", "Rh", "Rh", "Rh", "Rh", "Rh", "Rh", "Rh", "Rh", "Rh", "Rh", "Rh", "Rh", "Rh", "Rh", "Rh", "Rh"], "cell": [[8.060381, -2.686794, 0.0], [2.686794, 8.060381, 0.0], [0.0, 0.0, 19.503282]], "positions": [[8.089298, 2.675465, 15.788656], [2.658534, 2.683164, 15.785196], [2.683244, 5.343571, 15.78115], [8.060478, -2.681271, 15.5422], [8.065031, 0.026102, 15.796015], [9.412385, 4.031143, 17.60858], [4.034018, 4.012919, 17.602774], [6.717086, 1.346903, 17.613581], [1.332027, 1.33412, 17.612452], [1.350689, 4.02671, 17.647432], [0.001726, -0.011422, 0.019246], [8.037586, -0.012355, 0.014728], [8.050076, 2.695299, 0.015648], [2.699192, 2.65969, 0.019288], [2.689998, 5.362333, 0.007134], [1.335824, 1.322145, 1.929398], [1.355784, 4.019103, 1.892404], [9.418958, 4.029598, 1.929359], [4.025796, 4.002005, 1.946972], [6.709098, 1.343956, 1.928918], [2.630587, 2.657311, 3.782027], [2.68317, 5.34744, 3.752264], [5.361236, 2.650617, 3.985987], [8.078555, 0.017868, 3.733874], [8.088713, 2.669507, 3.740351], [2.973154, 6.238994, 13.501472], [7.778882, -0.796178, 13.495828], [7.234955, 3.00849, 13.501914], [9.40509, 1.371226, 13.748864], [3.523282, 2.443136, 13.493748], [7.536115, 1.12002, 11.679096], [1.607762, 2.195741, 11.677974], [9.149251, 3.249897, 11.677738], [3.217636, 4.327718, 11.6761], [5.378582, 2.727215, 11.640006], [9.407904, 1.382184, 9.762255], [3.477921, 2.451042, 9.766975], [2.964417, 6.205546, 9.765204], [7.792779, -0.750523, 9.763423], [7.281804, 2.996565, 9.765717], [3.223649, 4.337349, 7.860988], [8.062653, -2.642694, 7.881049], [7.535878, 1.123862, 7.852527], [1.605365, 2.204669, 7.850937], [9.153019, 3.255372, 7.847505], [7.766816, -0.788783, 6.03216], [7.23167, 3.013358, 6.025555], [9.408404, 1.374741, 5.800842], [3.540789, 2.456289, 6.056213], [2.986538, 6.243741, 6.02608], [2.715253, -0.010018, 15.792031], [8.029897, 5.372137, 15.786541], [5.373874, -0.030478, 15.785953], [5.377584, 2.68783, 15.537109], [5.379734, 5.398368, 15.792513], [4.043388, 1.342206, 17.611217], [6.71998, -1.3592, 17.607645], [4.02526, 6.722272, 17.611334], [6.701159, 4.016444, 17.611186], [4.031035, -1.349439, 17.64751], [5.377105, 2.691817, 0.012698], [5.355938, 5.359012, 0.022904], [2.67508, 0.004476, 0.022236], [8.081547, 5.348222, 0.011283], [5.380115, 0.006362, 0.024457], [6.694199, 4.019344, 1.928537], [4.026211, -1.352175, 1.890762], [4.041909, 1.331708, 1.938437], [6.718853, -1.368424, 1.930306], [4.025597, 6.726069, 1.93853], [8.015359, 5.363434, 3.755647], [5.39254, -0.046329, 3.76309], [8.081311, -2.697378, 3.974822], [5.383404, 5.39012, 3.751028], [2.748034, -0.032093, 3.732508], [5.658562, 0.86538, 13.500925], [5.094452, 4.577645, 13.493511], [1.861824, 0.321723, 13.50491], [4.034201, -1.316353, 13.74884], [8.898711, 5.126323, 13.495959], [4.849875, 6.491528, 11.678838], [6.986436, 4.883431, 11.675195], [3.771838, 0.564183, 11.677724], [5.904241, -1.045591, 11.678354], [8.067485, -2.647936, 11.644146], [4.034607, -1.300457, 9.762001], [8.857325, 5.139597, 9.764642], [5.651289, 0.828263, 9.767953], [5.10766, 4.627344, 9.764955], [1.901109, 0.30861, 9.760438], [5.903962, -1.046115, 7.850738], [5.381807, 2.729074, 7.899775], [4.8567, 6.512605, 7.838735], [6.985977, 4.885592, 7.856552], [3.771015, 0.566389, 7.848869], [5.105075, 4.582637, 6.053502], [1.874577, 0.350793, 5.975219], [4.008214, -1.291534, 5.757004], [8.90423, 5.132636, 6.034574], [5.653039, 0.873125, 6.039402]]}}, {"cell": "Σ5(100) twist boundary with one Al", "site": "in place of one Rh, 0.0 Å from site 3, with like sites only 2.67 Å apart, 12 neighbours at 2.61–2.77 Å and the next at 3.73", "energy_from_the_grain_eV": -0.106, "k_mesh": [4, 4, 2], "energy_eV": -635643.4419635388, "stress_GPa": [[0.8491, 0.0075, -0.0607], [0.0075, 0.8412, -0.0885], [-0.0607, -0.0885, -0.061]], "total_site_moment_bohr_magnetons": 0.0, "start_made_by": "relaxation in the learned potential PET-OMat", "start_angstrom": {"symbols": ["Rh", "Rh", "Rh", "Rh", "Rh", "Rh", "Rh", "Rh", "Rh", "Rh", "Rh", "Rh", "Rh", "Rh", "Rh", "Rh", "Rh", "Al", "Rh", "Rh", "Rh", "Rh", "Rh", "Rh", "Rh", "Rh", "Rh", "Rh", "Rh", "Rh", "Rh", "Rh", "Rh", "Rh", "Rh", "Rh", "Rh", "Rh", "Rh", "Rh", "Rh", "Rh", "Rh", "Rh", "Rh", "Rh", "Rh", "Rh", "Rh", "Rh", "Rh", "Rh", "Rh", "Rh", "Rh", "Rh", "Rh", "Rh", "Rh", "Rh", "Rh", "Rh", "Rh", "Rh", "Rh", "Rh", "Rh", "Rh", "Rh", "Rh", "Rh", "Rh", "Rh", "Rh", "Rh", "Rh", "Rh", "Rh", "Rh", "Rh", "Rh", "Rh", "Rh", "Rh", "Rh", "Rh", "Rh", "Rh", "Rh", "Rh", "Rh", "Rh", "Rh", "Rh", "Rh", "Rh", "Rh", "Rh", "Rh", "Rh"], "cell": [[8.060381, -2.686794, 0.0], [2.686794, 8.060381, 0.0], [0.0, 0.0, 19.503282]], "positions": [[8.090844, 2.694751, 15.788277], [2.653255, 2.696422, 15.788244], [2.684391, 5.35316, 15.787066], [8.064755, -2.676091, 15.536323], [8.067081, 0.042821, 15.783912], [9.418084, 4.045973, 17.609584], [4.04246, 4.026809, 17.602241], [6.712411, 1.361572, 17.603948], [1.336755, 1.355493, 17.60567], [1.345903, 4.042792, 17.644967], [0.00402, 0.007691, 0.014991], [8.049377, -0.002114, 0.017382], [8.054752, 2.716612, 0.017849], [2.69786, 2.681169, 0.013776], [2.695604, 5.395683, 0.015032], [1.327237, 1.337112, 1.929221], [1.348924, 4.047741, 1.884596], [9.439381, 4.055387, 1.931458], [4.022132, 4.039821, 1.930892], [6.724893, 1.384377, 1.931605], [2.653285, 2.699147, 3.745229], [2.680456, 5.356909, 3.741126], [5.373674, 2.712529, 4.003124], [8.069846, 0.040699, 3.742124], [8.098391, 2.695803, 3.737638], [2.972124, 6.223514, 13.499207], [7.778114, -0.816238, 13.497087], [7.228021, 2.989431, 13.50045], [9.404438, 1.3601, 13.752148], [3.520208, 2.421909, 13.497736], [7.534469, 1.100194, 11.680103], [1.606892, 2.177307, 11.679194], [9.144231, 3.232171, 11.679902], [3.215003, 4.309515, 11.679484], [5.37542, 2.704498, 11.641458], [9.405791, 1.362973, 9.767349], [3.478342, 2.43239, 9.766653], [2.960944, 6.181862, 9.766717], [7.790182, -0.769296, 9.766675], [7.273879, 2.976941, 9.767487], [3.215859, 4.310627, 7.854871], [8.06484, -2.665828, 7.891682], [7.534332, 1.103628, 7.855796], [1.607739, 2.179784, 7.856813], [9.146228, 3.232479, 7.854247], [7.780928, -0.80886, 6.037675], [7.232671, 2.997179, 6.034973], [9.402149, 1.365608, 5.779083], [3.519684, 2.424322, 6.034909], [2.968897, 6.225046, 6.032066], [2.725286, 0.005141, 15.787937], [8.034327, 5.391688, 15.788027], [5.377365, -0.010742, 15.788845], [5.366711, 2.705831, 15.536887], [5.379466, 5.416981, 15.782618], [4.044367, 1.359374, 17.606915], [6.72459, -1.344872, 17.606989], [4.02792, 6.7402, 17.605358], [6.707361, 4.03709, 17.605774], [4.0275, -1.328415, 17.641235], [5.375676, 2.703651, 0.013788], [5.359377, 5.376598, 0.016742], [2.679022, 0.018212, 0.017501], [8.074355, 5.368964, 0.007149], [5.395822, 0.024075, 0.015558], [6.718865, 4.034777, 1.930831], [4.055361, -1.341652, 1.893019], [4.047934, 1.359964, 1.926903], [6.719075, -1.365723, 1.932952], [4.017092, 6.744027, 1.937258], [8.040009, 5.384318, 3.745948], [5.380746, -0.013021, 3.744111], [8.073817, -2.671465, 4.005977], [5.382653, 5.419358, 3.746468], [2.730593, 0.002831, 3.747757], [5.657812, 0.849924, 13.498696], [5.092095, 4.559272, 13.495475], [1.856816, 0.301058, 13.499747], [4.033712, -1.325841, 13.752059], [8.894573, 5.108412, 13.498185], [4.847322, 6.474241, 11.678271], [6.980387, 4.864269, 11.678802], [3.77092, 0.545177, 11.67904], [5.901672, -1.064775, 11.678637], [8.061737, -2.668551, 11.640743], [4.031924, -1.324834, 9.765872], [8.851438, 5.120404, 9.766727], [5.646747, 0.807469, 9.766694], [5.103399, 4.603775, 9.767235], [1.900618, 0.290752, 9.767636], [5.903557, -1.06266, 7.853013], [5.375042, 2.706227, 7.892091], [4.847194, 6.473649, 7.854454], [6.981206, 4.865024, 7.85404], [3.771502, 0.545097, 7.851746], [5.090727, 4.559603, 6.035578], [1.857645, 0.304845, 6.036218], [4.030621, -1.321501, 5.789082], [8.899203, 5.10802, 6.034219], [5.66168, 0.854298, 6.032007]]}, "relaxed_by_dft_angstrom": {"symbols": ["Rh", "Rh", "Rh", "Rh", "Rh", "Rh", "Rh", "Rh", "Rh", "Rh", "Rh", "Rh", "Rh", "Rh", "Rh", "Rh", "Rh", "Al", "Rh", "Rh", "Rh", "Rh", "Rh", "Rh", "Rh", "Rh", "Rh", "Rh", "Rh", "Rh", "Rh", "Rh", "Rh", "Rh", "Rh", "Rh", "Rh", "Rh", "Rh", "Rh", "Rh", "Rh", "Rh", "Rh", "Rh", "Rh", "Rh", "Rh", "Rh", "Rh", "Rh", "Rh", "Rh", "Rh", "Rh", "Rh", "Rh", "Rh", "Rh", "Rh", "Rh", "Rh", "Rh", "Rh", "Rh", "Rh", "Rh", "Rh", "Rh", "Rh", "Rh", "Rh", "Rh", "Rh", "Rh", "Rh", "Rh", "Rh", "Rh", "Rh", "Rh", "Rh", "Rh", "Rh", "Rh", "Rh", "Rh", "Rh", "Rh", "Rh", "Rh", "Rh", "Rh", "Rh", "Rh", "Rh", "Rh", "Rh", "Rh", "Rh"], "cell": [[8.060381, -2.686794, 0.0], [2.686794, 8.060381, 0.0], [0.0, 0.0, 19.503282]], "positions": [[8.087111, 2.694708, 15.788965], [2.655114, 2.696316, 15.788316], [2.686801, 5.353131, 15.788218], [8.066527, -2.673798, 15.544408], [8.06651, 0.04299, 15.784253], [9.415727, 4.045346, 17.610261], [4.046192, 4.025627, 17.601302], [6.711276, 1.356493, 17.604811], [1.338257, 1.360742, 17.605152], [1.347731, 4.045642, 17.644049], [-0.003055, 0.00337, 0.018793], [8.048437, -0.003753, 0.01638], [8.058281, 2.717272, 0.020295], [2.694241, 2.680345, 0.0147], [2.689907, 5.397379, 0.020159], [1.321005, 1.331694, 1.929795], [1.344051, 4.050817, 1.890344], [9.441507, 4.054863, 1.950899], [4.017773, 4.036814, 1.926831], [6.722759, 1.384351, 1.925319], [2.65295, 2.694742, 3.743359], [2.678392, 5.350403, 3.744054], [5.376267, 2.706896, 3.994938], [8.064611, 0.037687, 3.744022], [8.085743, 2.693211, 3.735244], [2.971984, 6.222356, 13.500179], [7.779927, -0.81499, 13.496503], [7.230949, 2.988617, 13.499111], [9.405674, 1.36077, 13.748325], [3.520005, 2.422715, 13.497738], [7.534821, 1.100823, 11.67922], [1.608236, 2.177435, 11.677756], [9.145101, 3.233145, 11.678814], [3.216886, 4.310688, 11.679281], [5.376241, 2.704804, 11.641316], [9.407288, 1.363259, 9.767876], [3.479166, 2.433476, 9.765034], [2.962714, 6.182161, 9.765655], [7.791561, -0.769035, 9.766875], [7.273989, 2.978349, 9.765672], [3.216877, 4.311182, 7.852775], [8.064827, -2.664842, 7.888606], [7.535319, 1.105276, 7.855296], [1.607326, 2.181504, 7.85529], [9.14963, 3.232304, 7.853836], [7.782892, -0.805919, 6.038287], [7.23885, 3.001082, 6.03833], [9.403394, 1.367645, 5.784607], [3.520351, 2.425068, 6.031161], [2.978155, 6.227351, 6.030692], [2.724255, 0.007283, 15.789344], [8.033651, 5.39391, 15.790226], [5.377614, -0.009163, 15.790545], [5.367327, 2.704882, 15.53954], [5.378158, 5.415376, 15.784682], [4.0433, 1.358818, 17.609449], [6.724627, -1.347133, 17.60603], [4.025398, 6.741047, 17.60676], [6.707973, 4.035832, 17.607837], [4.020702, -1.32712, 17.640003], [5.374893, 2.703614, 0.013334], [5.355877, 5.377621, 0.016773], [2.677655, 0.017844, 0.020335], [8.076185, 5.362746, 0.010659], [5.397386, 0.020988, 0.014437], [6.721268, 4.038007, 1.929568], [4.055793, -1.341355, 1.892048], [4.044964, 1.357205, 1.925579], [6.719642, -1.36889, 1.930985], [4.011329, 6.740999, 1.938467], [8.036316, 5.387091, 3.745895], [5.379559, -0.013941, 3.742904], [8.069426, -2.675629, 3.993998], [5.38057, 5.414135, 3.746735], [2.72654, -0.002404, 3.747952], [5.657329, 0.849977, 13.49891], [5.093739, 4.562395, 13.495535], [1.85991, 0.30056, 13.499016], [4.036137, -1.322355, 13.744899], [8.894784, 5.109736, 13.499306], [4.848304, 6.474756, 11.678593], [6.980618, 4.864167, 11.679007], [3.772942, 0.545594, 11.677631], [5.903438, -1.06457, 11.677455], [8.062917, -2.667673, 11.641773], [4.033664, -1.32662, 9.764335], [8.853809, 5.120969, 9.764771], [5.646547, 0.80748, 9.765331], [5.104261, 4.60352, 9.766107], [1.902307, 0.291397, 9.76605], [5.905481, -1.060817, 7.852366], [5.375236, 2.706726, 7.888532], [4.850378, 6.474738, 7.854561], [6.982823, 4.865038, 7.852339], [3.772634, 0.546961, 7.850916], [5.091306, 4.562402, 6.035536], [1.860907, 0.308046, 6.036636], [4.033341, -1.316327, 5.795746], [8.898264, 5.113465, 6.035027], [5.664229, 0.854225, 6.031284]]}}, {"cell": "Σ5(100) twist boundary with one Al", "site": "in place of one Rh, 0.0 Å from site 2, 12 neighbours at 2.74–2.77 Å and the next at 3.77", "energy_from_the_grain_eV": 0.008, "k_mesh": [4, 4, 2], "energy_eV": -635643.327950607, "stress_GPa": [[0.6631, 0.0, -0.0], [0.0, 0.6631, -0.0], [-0.0, -0.0, -0.132]], "total_site_moment_bohr_magnetons": 0.0, "start_made_by": "relaxation in the learned potential PET-OMat", "start_angstrom": {"symbols": ["Rh", "Rh", "Rh", "Rh", "Rh", "Rh", "Rh", "Rh", "Rh", "Rh", "Rh", "Rh", "Rh", "Rh", "Rh", "Rh", "Rh", "Rh", "Rh", "Rh", "Rh", "Rh", "Rh", "Rh", "Rh", "Rh", "Rh", "Rh", "Rh", "Rh", "Rh", "Rh", "Rh", "Rh", "Rh", "Rh", "Rh", "Rh", "Rh", "Rh", "Rh", "Rh", "Rh", "Rh", "Rh", "Rh", "Rh", "Rh", "Rh", "Rh", "Rh", "Rh", "Rh", "Rh", "Rh", "Rh", "Rh", "Rh", "Rh", "Rh", "Rh", "Rh", "Rh", "Rh", "Rh", "Rh", "Rh", "Rh", "Rh", "Rh", "Rh", "Rh", "Rh", "Rh", "Rh", "Rh", "Rh", "Rh", "Rh", "Rh", "Rh", "Rh", "Rh", "Rh", "Rh", "Rh", "Rh", "Rh", "Rh", "Rh", "Rh", "Rh", "Rh", "Rh", "Rh", "Rh", "Rh", "Al", "Rh", "Rh"], "cell": [[8.060381, -2.686794, 0.0], [2.686794, 8.060381, 0.0], [0.0, 0.0, 19.503282]], "positions": [[8.093036, 2.697443, 15.787074], [2.659868, 2.707149, 15.787074], [2.684806, 5.359299, 15.787074], [8.063245, -2.671292, 15.533416], [8.068098, 0.045292, 15.787074], [9.416134, 4.047881, 17.608091], [4.035245, 4.036202, 17.608091], [6.71766, 1.368389, 17.608091], [1.336771, 1.35671, 17.608091], [1.346261, 4.045693, 17.644319], [0.002864, 0.015502, 0.012451], [8.055164, -0.001352, 0.01974], [8.046393, 2.710377, 0.01974], [2.706511, 2.694214, 0.01974], [2.697739, 5.405943, 0.01974], [1.333334, 1.358437, 1.924991], [1.346261, 4.045693, 1.894314], [9.419571, 4.046154, 1.924991], [4.033518, 4.032765, 1.924991], [6.719387, 1.371826, 1.924991], [2.663807, 2.706864, 3.748364], [2.68509, 5.363238, 3.748364], [5.376452, 2.702296, 3.995584], [8.067814, 0.041353, 3.748364], [8.089097, 2.697727, 3.748364], [2.97487, 6.219065, 13.497953], [7.778033, -0.814474, 13.497953], [7.23327, 2.987508, 13.497953], [9.406642, 1.358899, 13.754907], [3.519633, 2.417083, 13.497953], [7.534864, 1.102224, 11.678501], [1.602936, 2.173914, 11.678501], [9.149968, 3.230677, 11.678501], [3.218041, 4.302367, 11.678501], [5.376452, 2.702296, 11.643072], [9.406642, 1.358899, 9.771313], [3.479006, 2.436728, 9.772185], [2.955225, 6.178437, 9.772185], [7.797677, -0.773846, 9.772185], [7.273897, 2.967864, 9.772185], [3.220075, 4.304726, 7.859107], [8.063245, -2.671292, 7.892868], [7.53283, 1.099866, 7.859107], [1.605294, 2.17188, 7.859107], [9.14761, 3.232712, 7.859107], [7.77493, -0.816031, 6.038322], [7.231712, 2.990611, 6.038322], [9.406642, 1.358899, 5.783638], [3.52119, 2.41398, 6.038322], [2.977973, 6.220623, 6.038322], [2.719864, 0.012508, 15.786456], [8.033039, 5.392083, 15.786456], [5.373458, -0.014704, 15.786456], [5.376452, 2.702296, 15.533416], [5.379447, 5.419295, 15.786456], [4.045757, 1.363909, 17.605775], [6.724858, -1.340597, 17.605775], [4.028045, 6.745189, 17.605775], [6.707146, 4.040682, 17.605775], [4.033055, -1.327895, 17.643115], [5.376452, 2.702296, 0.012451], [5.361094, 5.376786, 0.013865], [2.677355, 0.03086, 0.013865], [8.07555, 5.373731, 0.013865], [5.39181, 0.027805, 0.013865], [6.707207, 4.043392, 1.931954], [4.033055, -1.327895, 1.876452], [4.045696, 1.361199, 1.931954], [6.722148, -1.340536, 1.931954], [4.030755, 6.745128, 1.931954], [8.024248, 5.409793, 3.749604], [5.355749, -0.023495, 3.749604], [8.063245, -2.671292, 3.995584], [5.397156, 5.428086, 3.749604], [2.728655, -0.005201, 3.749604], [5.659376, 0.849518, 13.498456], [5.093529, 4.555074, 13.498456], [1.855644, 0.298426, 13.498456], [4.033055, -1.327895, 13.75247], [8.897261, 5.106165, 13.498456], [4.84921, 6.470502, 11.677647], [6.981833, 4.861846, 11.677647], [3.771071, 0.542745, 11.677647], [5.903694, -1.06591, 11.677647], [8.063245, -2.671292, 11.643072], [4.033055, -1.327895, 9.764666], [8.849616, 5.117983, 9.76687], [5.647559, 0.801873, 9.76687], [5.105346, 4.602719, 9.76687], [1.903288, 0.286608, 9.76687], [5.895946, -1.068928, 7.843824], [5.376452, 2.702296, 7.892868], [4.856958, 6.473519, 7.843824], [6.978816, 4.869594, 7.843824], [3.774088, 0.534998, 7.843824], [5.085523, 4.558874, 6.028836], [1.859444, 0.306432, 6.028836], [4.033055, -1.327895, 5.788416], [8.893461, 5.098159, 6.028836], [5.667382, 0.845717, 6.028836]]}, "relaxed_by_dft_angstrom": {"symbols": ["Rh", "Rh", "Rh", "Rh", "Rh", "Rh", "Rh", "Rh", "Rh", "Rh", "Rh", "Rh", "Rh", "Rh", "Rh", "Rh", "Rh", "Rh", "Rh", "Rh", "Rh", "Rh", "Rh", "Rh", "Rh", "Rh", "Rh", "Rh", "Rh", "Rh", "Rh", "Rh", "Rh", "Rh", "Rh", "Rh", "Rh", "Rh", "Rh", "Rh", "Rh", "Rh", "Rh", "Rh", "Rh", "Rh", "Rh", "Rh", "Rh", "Rh", "Rh", "Rh", "Rh", "Rh", "Rh", "Rh", "Rh", "Rh", "Rh", "Rh", "Rh", "Rh", "Rh", "Rh", "Rh", "Rh", "Rh", "Rh", "Rh", "Rh", "Rh", "Rh", "Rh", "Rh", "Rh", "Rh", "Rh", "Rh", "Rh", "Rh", "Rh", "Rh", "Rh", "Rh", "Rh", "Rh", "Rh", "Rh", "Rh", "Rh", "Rh", "Rh", "Rh", "Rh", "Rh", "Rh", "Rh", "Al", "Rh", "Rh"], "cell": [[8.060381, -2.686794, 0.0], [2.686794, 8.060381, 0.0], [0.0, 0.0, 19.503282]], "positions": [[8.090972, 2.697896, 15.787965], [2.661932, 2.706695, 15.787965], [2.685259, 5.361363, 15.787965], [8.063245, -2.671292, 15.537963], [8.067645, 0.043228, 15.787965], [9.415197, 4.048747, 17.607372], [4.03611, 4.037138, 17.607372], [6.716794, 1.367453, 17.607372], [1.337707, 1.355844, 17.607372], [1.346261, 4.045693, 17.642326], [0.002864, 0.015502, 0.015846], [8.054175, 0.001376, 0.019781], [8.04912, 2.711366, 0.019781], [2.703784, 2.693225, 0.019781], [2.698729, 5.403215, 0.019781], [1.334584, 1.358231, 1.925146], [1.346261, 4.045693, 1.896616], [9.41832, 4.04636, 1.925146], [4.033723, 4.034015, 1.925146], [6.719181, 1.370576, 1.925146], [2.668988, 2.709988, 3.746988], [2.681966, 5.36842, 3.746988], [5.376452, 2.702296, 3.990974], [8.070938, 0.036172, 3.746988], [8.083915, 2.694603, 3.746988], [2.972977, 6.217363, 13.497576], [7.779926, -0.812771, 13.497576], [7.234973, 2.985615, 13.497576], [9.406642, 1.358899, 13.753861], [3.517931, 2.418977, 13.497576], [7.536188, 1.0995, 11.677717], [1.605661, 2.175239, 11.677717], [9.147243, 3.229353, 11.677717], [3.216716, 4.305092, 11.677717], [5.376452, 2.702296, 11.642249], [9.406642, 1.358899, 9.772726], [3.48184, 2.438747, 9.769648], [2.953207, 6.181271, 9.769648], [7.799697, -0.776679, 9.769648], [7.271064, 2.965844, 9.769648], [3.222969, 4.30164, 7.859197], [8.063245, -2.671292, 7.887431], [7.529935, 1.102952, 7.859197], [1.602209, 2.168985, 7.859197], [9.150695, 3.235607, 7.859197], [7.763119, -0.805156, 6.03826], [7.242588, 3.002423, 6.03826], [9.406642, 1.358899, 5.794591], [3.510316, 2.402169, 6.03826], [2.989785, 6.209747, 6.03826], [2.719654, 0.013323, 15.786091], [8.03325, 5.391268, 15.786091], [5.374273, -0.014494, 15.786091], [5.376452, 2.702296, 15.537963], [5.378631, 5.419085, 15.786091], [4.046309, 1.363932, 17.606491], [6.724882, -1.341149, 17.606491], [4.028022, 6.74574, 17.606491], [6.706595, 4.040659, 17.606491], [4.033055, -1.327895, 17.642232], [5.376452, 2.702296, 0.015846], [5.360373, 5.377234, 0.013618], [2.677802, 0.031581, 0.013618], [8.075101, 5.37301, 0.013618], [5.392531, 0.027358, 0.013618], [6.704749, 4.045086, 1.930437], [4.033055, -1.327895, 1.877279], [4.048155, 1.359506, 1.930437], [6.720456, -1.342995, 1.930437], [4.032448, 6.747586, 1.930437], [8.023816, 5.406084, 3.755361], [5.359457, -0.023928, 3.755361], [8.063245, -2.671292, 3.990974], [5.393447, 5.428519, 3.755361], [2.729088, -0.001493, 3.755361], [5.658386, 0.849464, 13.497449], [5.094518, 4.555128, 13.497449], [1.855696, 0.297437, 13.497449], [4.033055, -1.327895, 13.746343], [8.897208, 5.107155, 13.497449], [4.847757, 6.470491, 11.675968], [6.981844, 4.860395, 11.675968], [3.77106, 0.544197, 11.675968], [5.905146, -1.0659, 11.675968], [8.063245, -2.671292, 11.642249], [4.033055, -1.327895, 9.766252], [8.848838, 5.117137, 9.765488], [5.648404, 0.801094, 9.765488], [5.104499, 4.603498, 9.765488], [1.904066, 0.287455, 9.765488], [5.894092, -1.076077, 7.842923], [5.376452, 2.702296, 7.887431], [4.858811, 6.480668, 7.842923], [6.971667, 4.871449, 7.842923], [3.781237, 0.533143, 7.842923], [5.08084, 4.553044, 6.029166], [1.853612, 0.311114, 6.029166], [4.033055, -1.327895, 5.807126], [8.899291, 5.093478, 6.029166], [5.672063, 0.851548, 6.029166]]}}], "run_times": ["r²SCAN equation of state in the DFT code (1 atoms): 7 s on 16 vCPUs (AMD EPYC).", "vibrations with the learned potential PET-OMat (108 atoms): 112 s on 16 vCPUs (AMD EPYC).", "search for sites, and vibrations, with the learned potential PET-OMat, 4 runs (88 to 108 atoms): 79 to 175 s each on 16 vCPUs (Intel Xeon).", "r²SCAN relaxation, 15 runs (88 to 108 atoms): 40 to 720 s each on 16 vCPUs (AMD EPYC, Intel Xeon).", "search for the boundary's structure with the learned potential PET-OMat, 3 runs (88 to 100 atoms): 59 to 96 s each on 16 vCPUs (AMD EPYC)."]}